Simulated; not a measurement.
{"material": "C in Ir at 900 K", "family": "solutes at the grain boundaries of liners, plugs and other chip metals", "design": {"metal": "Ir", "solute": "C", "kelvin": 900}, "subject": "A solute's segregation to high-angle grain boundaries of a metal", "method": "The DFT code: r²SCAN with PAW at 420 eV and Gaussian smearing of 0.2 eV, extrapolated to none, with spin where the host is Co, and a starting spin on solutes that may keep one. One solute lies in a crystal of 96 to 128 atoms, or at one of three high-angle boundaries in a periodic bicrystal of 80 to 112. The learned potential PET-OMat (or PET-MAD, for Ti, and for O and F in Co, Mo and W) picks up to four sites at each, and DFT relaxes them. The boundaries' widths, the harmonic vibrations and the thermal expansion come from such a potential. White and Coghlan's isotherm combines the sites. Each energy is corrected, from DFT's stress, for the strain that the cell would release if the grain could swell or the boundary widen. The boundary's stiffness is the potential's.", "check_against_measurements": {"summary": "No usable free energy of one solute was found measured in any of these metals, so the checks are on others. On fourteen pairs in Cu, Ni, Al, Pt and Nb, the change between two solutes was 0.28 eV off, against 0.46 for predicting no change, and on ten in Fe it was 0.55 against 0.35, mostly since P and S were 1.1 and 0.7 eV too strong, with nearly every large change in the right direction. The measured values were about 0.6 of ours, so the error grows with the strength. Four pairs in hcp metals were checked, which is too few for a verdict. Ca and Y in Mg (−0.37 and −0.25 eV) were near the −0.32 and −0.27 that we derived from single boundaries' profiles (Mouhib 2024, whose own value from the peak is about −0.16, and Robson 2016). Co and Cr in Zr were too strong by 1.2 and 0.5 eV, against tracer diffusion's −0.07 and 0 (Corvalán Moya 2007), and the cause is unchecked. In an as-grown Ru film, which needn't be at equilibrium, one impurity that segregates in our calculation wasn't enriched at the boundaries (Wang and co-workers). Nothing checks the deepest site or the added volume, and the clean boundaries' energies, which the reports print, failed a check against hot metals, by threefold in W and Mo.", "properties": {"free energy of segregation to the boundaries": {"bar": "unchecked", "least_change_taken_as_resolved": "0.7 eV"}}, "failed": {"a clean boundary's energy": "an error in a change of 0.60 in the logarithm, against a bar of 0.30 and 0.50 for predicting no change"}}, "limits": "Three ordered boundaries stand for a polycrystal's. The sites fill independently, so solutes neither attract nor repel one another, beyond their own images 5 to 10 Å away. Whether the solute would dissolve or precipitate isn't tested. A site is set aside if the boundary rebuilds around it and stays so without the solute. In the small cell one grain can slide about 1 Å towards a solute. Such sites are kept, and their number is rough. A solute with no preference comes out near −0.05 eV, since the sites that are counted can make several monolayers. The boundaries in Ti, hcp Co and Au include twins or other boundaries of low energy, since some that are more general rebuild in the potential. r²SCAN in the DFT code gives hcp Co a fault of −75 mJ/m², against a measured 27 (Korner 1983), and magnetises Pd, which is held nonmagnetic here. The causes are unchecked. A solute with spin starts from one state in each cell, and no lower one is sought. In test cells of non-magnetic metals, of which only Cu's had a grain boundary, other starts lowered none by more than 0.13 eV, except Co in Au (0.7 eV). At the twist boundaries of Ti and hcp Co, the k-mesh lacks some of the cell's symmetry along its long axis, which the DFT code may warn of. The effect wasn't measured.", "values": [{"property": "volume that one dissolved atom adds", "value": 8.209, "unit": "Å³"}, {"property": "free energy of segregation to the boundaries", "value": -1.487, "unit": "eV"}, {"property": "segregation energy at the deepest site that was calculated", "value": -1.714, "unit": "eV"}], "free_energy_of_segregation_eV_by_kelvin": {"400": -1.578, "500": -1.554, "600": -1.532, "700": -1.514, "800": -1.499, "900": -1.487}, "report": "Ir is fcc here, with a = 3.844 Å and a bulk modulus of 377 GPa.\nIn the grain, C (interstitial, 6 neighbours at 2.03 Å and the next at 3.37) changes the volume by +8.21 Å³, or +58% of one Ir atom's. The learned potential PET-OMat relaxed that cell, and r²SCAN relaxed it further.\nThe energy to move one C from the grain to each site, without vibrations, so that a negative one attracts it. The learned potential PET-OMat picked and first relaxed these sites, and r²SCAN in the DFT code relaxed them further wherever its forces asked for that. A site's number names a place in that clean boundary, and is the same for every solute in this metal. Its count can take in other sites that are nearly alike.\n  Σ5(210) tilt, clean 1.67 J/m² at 0 K:\n    -1.62 eV, counted as 6.1 sites/nm² (interstitial, 6 neighbours at 2.04–2.20 Å and the next at 3.45)\n    -1.40 eV, counted as 6.1 sites/nm² (interstitial, 5 neighbours at 1.97–2.15 Å and the next at 3.14)\n    -0.94 eV, counted as 6.1 sites/nm² (interstitial, 5 neighbours at 1.99–2.05 Å and the next at 3.03)\n  Σ9(221) tilt, clean 1.33 J/m² at 0 K:\n    -1.71 eV, counted as 9.0 sites/nm² (interstitial, with like sites only 2.72 Å apart, 5 neighbours at 2.01–2.07 Å and the next at 3.06)\n    -1.23 eV, counted as 9.0 sites/nm² (interstitial, with like sites only 2.72 Å apart, 8 neighbours at 2.04–2.70 Å and the next at 3.36)\n  Σ5(100) twist, clean 1.35 J/m² at 0 K:\n    -1.22 eV, counted as 5.4 sites/nm² (interstitial, 4 neighbours at 1.92 Å and the next at 3.20)\n    -1.03 eV, counted as 10.8 sites/nm² (interstitial, with like sites only 2.67 Å apart, 5 neighbours at 2.00–2.10 Å and the next at 2.51)\n    -0.51 eV, counted as 5.4 sites/nm² (interstitial, 6 neighbours at 2.02–2.12 Å and the next at 3.42)\nTo the three boundaries together, at 900 K and a quarter of a monolayer, the free energy of segregation is -1.49 eV. It would be -1.50 without the vibrations and thermal expansion, which are the learned potential's, on the structures that it relaxed.\nThe isotherm gives every solute a lone atom's energy, even on neighbouring sites. If only every second one could fill where like sites are marked as close, and no site but those listed, the free energy would be -1.44 eV.", "cells": [{"cell": "clean grain", "k_mesh": [6, 6, 6], "energy_eV": -1290461.7079003535, "stress_GPa": [[-0.1337, -0.0, -0.0], [-0.0, -0.1337, 0.0], [-0.0, 0.0, -0.1337]], "total_site_moment_bohr_magnetons": 0.0, "start_made_by": "the ideal lattice", "start_angstrom": {"symbols": ["Ir", "Ir", "Ir", "Ir", "Ir", "Ir", "Ir", "Ir", "Ir", "Ir", "Ir", "Ir", "Ir", "Ir", "Ir", "Ir", "Ir", "Ir", "Ir", "Ir", "Ir", "Ir", "Ir", "Ir", "Ir", "Ir", "Ir", "Ir", "Ir", "Ir", "Ir", "Ir", "Ir", "Ir", "Ir", "Ir", "Ir", "Ir", "Ir", "Ir", "Ir", "Ir", "Ir", "Ir", "Ir", "Ir", "Ir", "Ir", "Ir", "Ir", "Ir", "Ir", "Ir", "Ir", "Ir", "Ir", "Ir", "Ir", "Ir", "Ir", "Ir", "Ir", "Ir", "Ir", "Ir", "Ir", "Ir", "Ir", "Ir", "Ir", "Ir", "Ir", "Ir", "Ir", "Ir", "Ir", "Ir", "Ir", "Ir", "Ir", "Ir", "Ir", "Ir", "Ir", "Ir", "Ir", "Ir", "Ir", "Ir", "Ir", "Ir", "Ir", "Ir", "Ir", "Ir", "Ir", "Ir", "Ir", "Ir", "Ir", "Ir", "Ir", "Ir", "Ir", "Ir", "Ir", "Ir", "Ir"], "cell": [[11.5329, 0.0, 0.0], [0.0, 11.5329, 0.0], [0.0, 0.0, 11.5329]], "positions": [[0.0, 0.0, 0.0], [0.0, 1.92215, 1.92215], [1.92215, 0.0, 1.92215], [1.92215, 1.92215, 0.0], [0.0, 0.0, 3.8443], [0.0, 1.92215, 5.76645], [1.92215, 0.0, 5.76645], [1.92215, 1.92215, 3.8443], [0.0, 0.0, 7.6886], [0.0, 1.92215, 9.61075], [1.92215, 0.0, 9.61075], [1.92215, 1.92215, 7.6886], [0.0, 3.8443, 0.0], [0.0, 5.76645, 1.92215], [1.92215, 3.8443, 1.92215], [1.92215, 5.76645, 0.0], [0.0, 3.8443, 3.8443], [0.0, 5.76645, 5.76645], [1.92215, 3.8443, 5.76645], [1.92215, 5.76645, 3.8443], [0.0, 3.8443, 7.6886], [0.0, 5.76645, 9.61075], [1.92215, 3.8443, 9.61075], [1.92215, 5.76645, 7.6886], [0.0, 7.6886, 0.0], [0.0, 9.61075, 1.92215], [1.92215, 7.6886, 1.92215], [1.92215, 9.61075, 0.0], [0.0, 7.6886, 3.8443], [0.0, 9.61075, 5.76645], [1.92215, 7.6886, 5.76645], [1.92215, 9.61075, 3.8443], [0.0, 7.6886, 7.6886], [0.0, 9.61075, 9.61075], [1.92215, 7.6886, 9.61075], [1.92215, 9.61075, 7.6886], [3.8443, 0.0, 0.0], [3.8443, 1.92215, 1.92215], [5.76645, 0.0, 1.92215], [5.76645, 1.92215, 0.0], [3.8443, 0.0, 3.8443], [3.8443, 1.92215, 5.76645], [5.76645, 0.0, 5.76645], [5.76645, 1.92215, 3.8443], [3.8443, 0.0, 7.6886], [3.8443, 1.92215, 9.61075], [5.76645, 0.0, 9.61075], [5.76645, 1.92215, 7.6886], [3.8443, 3.8443, 0.0], [3.8443, 5.76645, 1.92215], [5.76645, 3.8443, 1.92215], [5.76645, 5.76645, 0.0], [3.8443, 3.8443, 3.8443], [3.8443, 5.76645, 5.76645], [5.76645, 3.8443, 5.76645], [5.76645, 5.76645, 3.8443], [3.8443, 3.8443, 7.6886], [3.8443, 5.76645, 9.61075], [5.76645, 3.8443, 9.61075], [5.76645, 5.76645, 7.6886], [3.8443, 7.6886, 0.0], [3.8443, 9.61075, 1.92215], [5.76645, 7.6886, 1.92215], [5.76645, 9.61075, 0.0], [3.8443, 7.6886, 3.8443], [3.8443, 9.61075, 5.76645], [5.76645, 7.6886, 5.76645], [5.76645, 9.61075, 3.8443], [3.8443, 7.6886, 7.6886], [3.8443, 9.61075, 9.61075], [5.76645, 7.6886, 9.61075], [5.76645, 9.61075, 7.6886], [7.6886, 0.0, 0.0], [7.6886, 1.92215, 1.92215], [9.61075, 0.0, 1.92215], [9.61075, 1.92215, 0.0], [7.6886, 0.0, 3.8443], [7.6886, 1.92215, 5.76645], [9.61075, 0.0, 5.76645], [9.61075, 1.92215, 3.8443], [7.6886, 0.0, 7.6886], [7.6886, 1.92215, 9.61075], [9.61075, 0.0, 9.61075], [9.61075, 1.92215, 7.6886], [7.6886, 3.8443, 0.0], [7.6886, 5.76645, 1.92215], [9.61075, 3.8443, 1.92215], [9.61075, 5.76645, 0.0], [7.6886, 3.8443, 3.8443], [7.6886, 5.76645, 5.76645], [9.61075, 3.8443, 5.76645], [9.61075, 5.76645, 3.8443], [7.6886, 3.8443, 7.6886], [7.6886, 5.76645, 9.61075], [9.61075, 3.8443, 9.61075], [9.61075, 5.76645, 7.6886], [7.6886, 7.6886, 0.0], [7.6886, 9.61075, 1.92215], [9.61075, 7.6886, 1.92215], [9.61075, 9.61075, 0.0], [7.6886, 7.6886, 3.8443], [7.6886, 9.61075, 5.76645], [9.61075, 7.6886, 5.76645], [9.61075, 9.61075, 3.8443], [7.6886, 7.6886, 7.6886], [7.6886, 9.61075, 9.61075], [9.61075, 7.6886, 9.61075], [9.61075, 9.61075, 7.6886]]}, "relaxed_by_dft_angstrom": {"symbols": ["Ir", "Ir", "Ir", "Ir", "Ir", "Ir", "Ir", "Ir", "Ir", "Ir", "Ir", "Ir", "Ir", "Ir", "Ir", "Ir", "Ir", "Ir", "Ir", "Ir", "Ir", "Ir", "Ir", "Ir", "Ir", "Ir", "Ir", "Ir", "Ir", "Ir", "Ir", "Ir", "Ir", "Ir", "Ir", "Ir", "Ir", "Ir", "Ir", "Ir", "Ir", "Ir", "Ir", "Ir", "Ir", "Ir", "Ir", "Ir", "Ir", "Ir", "Ir", "Ir", "Ir", "Ir", "Ir", "Ir", "Ir", "Ir", "Ir", "Ir", "Ir", "Ir", "Ir", "Ir", "Ir", "Ir", "Ir", "Ir", "Ir", "Ir", "Ir", "Ir", "Ir", "Ir", "Ir", "Ir", "Ir", "Ir", "Ir", "Ir", "Ir", "Ir", "Ir", "Ir", "Ir", "Ir", "Ir", "Ir", "Ir", "Ir", "Ir", "Ir", "Ir", "Ir", "Ir", "Ir", "Ir", "Ir", "Ir", "Ir", "Ir", "Ir", "Ir", "Ir", "Ir", "Ir", "Ir", "Ir"], "cell": [[11.5329, 0.0, 0.0], [0.0, 11.5329, 0.0], [0.0, 0.0, 11.5329]], "positions": [[-0.0, -0.0, -0.0], [-0.0, 1.92215, 1.92215], [1.92215, -0.0, 1.92215], [1.92215, 1.92215, -0.0], [-0.0, -0.0, 3.8443], [-0.0, 1.92215, 5.76645], [1.92215, -0.0, 5.76645], [1.92215, 1.92215, 3.8443], [-0.0, -0.0, 7.6886], [-0.0, 1.92215, 9.61075], [1.92215, -0.0, 9.61075], [1.92215, 1.92215, 7.6886], [-0.0, 3.8443, -0.0], [-0.0, 5.76645, 1.92215], [1.92215, 3.8443, 1.92215], [1.92215, 5.76645, -0.0], [-0.0, 3.8443, 3.8443], [-0.0, 5.76645, 5.76645], [1.92215, 3.8443, 5.76645], [1.92215, 5.76645, 3.8443], [-0.0, 3.8443, 7.6886], [-0.0, 5.76645, 9.61075], [1.92215, 3.8443, 9.61075], [1.92215, 5.76645, 7.6886], [-0.0, 7.6886, -0.0], [-0.0, 9.61075, 1.92215], [1.92215, 7.6886, 1.92215], [1.92215, 9.61075, -0.0], [-0.0, 7.6886, 3.8443], [-0.0, 9.61075, 5.76645], [1.92215, 7.6886, 5.76645], [1.92215, 9.61075, 3.8443], [-0.0, 7.6886, 7.6886], [-0.0, 9.61075, 9.61075], [1.92215, 7.6886, 9.61075], [1.92215, 9.61075, 7.6886], [3.8443, -0.0, -0.0], [3.8443, 1.92215, 1.92215], [5.76645, -0.0, 1.92215], [5.76645, 1.92215, -0.0], [3.8443, -0.0, 3.8443], [3.8443, 1.92215, 5.76645], [5.76645, -0.0, 5.76645], [5.76645, 1.92215, 3.8443], [3.8443, -0.0, 7.6886], [3.8443, 1.92215, 9.61075], [5.76645, -0.0, 9.61075], [5.76645, 1.92215, 7.6886], [3.8443, 3.8443, -0.0], [3.8443, 5.76645, 1.92215], [5.76645, 3.8443, 1.92215], [5.76645, 5.76645, -0.0], [3.8443, 3.8443, 3.8443], [3.8443, 5.76645, 5.76645], [5.76645, 3.8443, 5.76645], [5.76645, 5.76645, 3.8443], [3.8443, 3.8443, 7.6886], [3.8443, 5.76645, 9.61075], [5.76645, 3.8443, 9.61075], [5.76645, 5.76645, 7.6886], [3.8443, 7.6886, -0.0], [3.8443, 9.61075, 1.92215], [5.76645, 7.6886, 1.92215], [5.76645, 9.61075, -0.0], [3.8443, 7.6886, 3.8443], [3.8443, 9.61075, 5.76645], [5.76645, 7.6886, 5.76645], [5.76645, 9.61075, 3.8443], [3.8443, 7.6886, 7.6886], [3.8443, 9.61075, 9.61075], [5.76645, 7.6886, 9.61075], [5.76645, 9.61075, 7.6886], [7.6886, -0.0, -0.0], [7.6886, 1.92215, 1.92215], [9.61075, -0.0, 1.92215], [9.61075, 1.92215, -0.0], [7.6886, -0.0, 3.8443], [7.6886, 1.92215, 5.76645], [9.61075, -0.0, 5.76645], [9.61075, 1.92215, 3.8443], [7.6886, -0.0, 7.6886], [7.6886, 1.92215, 9.61075], [9.61075, -0.0, 9.61075], [9.61075, 1.92215, 7.6886], [7.6886, 3.8443, -0.0], [7.6886, 5.76645, 1.92215], [9.61075, 3.8443, 1.92215], [9.61075, 5.76645, -0.0], [7.6886, 3.8443, 3.8443], [7.6886, 5.76645, 5.76645], [9.61075, 3.8443, 5.76645], [9.61075, 5.76645, 3.8443], [7.6886, 3.8443, 7.6886], [7.6886, 5.76645, 9.61075], [9.61075, 3.8443, 9.61075], [9.61075, 5.76645, 7.6886], [7.6886, 7.6886, -0.0], [7.6886, 9.61075, 1.92215], [9.61075, 7.6886, 1.92215], [9.61075, 9.61075, -0.0], [7.6886, 7.6886, 3.8443], [7.6886, 9.61075, 5.76645], [9.61075, 7.6886, 5.76645], [9.61075, 9.61075, 3.8443], [7.6886, 7.6886, 7.6886], [7.6886, 9.61075, 9.61075], [9.61075, 7.6886, 9.61075], [9.61075, 9.61075, 7.6886]]}}, {"cell": "grain with one C", "site": "interstitial, 6 neighbours at 2.03 Å and the next at 3.37", "energy_from_the_grain_eV": 0.0, "k_mesh": [6, 6, 6], "energy_eV": -1290710.6430465104, "stress_GPa": [[-2.1534, -0.0, -0.0], [-0.0, -2.1534, -0.0], [-0.0, -0.0, -2.1534]], "total_site_moment_bohr_magnetons": 0.0, "start_made_by": "relaxation in the learned potential PET-OMat", "start_angstrom": {"symbols": ["Ir", "Ir", "Ir", "Ir", "Ir", "Ir", "Ir", "Ir", "Ir", "Ir", "Ir", "Ir", "Ir", "Ir", "Ir", "Ir", "Ir", "Ir", "Ir", "Ir", "Ir", "Ir", "Ir", "Ir", "Ir", "Ir", "Ir", "Ir", "Ir", "Ir", "Ir", "Ir", "Ir", "Ir", "Ir", "Ir", "Ir", "Ir", "Ir", "Ir", "Ir", "Ir", "Ir", "Ir", "Ir", "Ir", "Ir", "Ir", "Ir", "Ir", "Ir", "Ir", "Ir", "Ir", "Ir", "Ir", "Ir", "Ir", "Ir", "Ir", "Ir", "Ir", "Ir", "Ir", "Ir", "Ir", "Ir", "Ir", "Ir", "Ir", "Ir", "Ir", "Ir", "Ir", "Ir", "Ir", "Ir", "Ir", "Ir", "Ir", "Ir", "Ir", "Ir", "Ir", "Ir", "Ir", "Ir", "Ir", "Ir", "Ir", "Ir", "Ir", "Ir", "Ir", "Ir", "Ir", "Ir", "Ir", "Ir", "Ir", "Ir", "Ir", "Ir", "Ir", "Ir", "Ir", "Ir", "Ir", "C"], "cell": [[11.5329, 0.0, 0.0], [0.0, 11.5329, 0.0], [0.0, 0.0, 11.5329]], "positions": [[-0.113827, 0.002831, 0.005463], [-0.017704, 1.944044, 1.946676], [1.923509, 0.002831, 2.0428], [1.923509, 2.040168, 0.005463], [-0.01062, 0.002831, 3.858059], [-0.002502, 1.928842, 5.771913], [1.923509, 0.002831, 5.771913], [1.923509, 1.936961, 3.858059], [-0.01062, 0.002831, 7.685767], [-0.017704, 1.944044, 9.59715], [1.923509, 0.002831, 9.501027], [1.923509, 1.936961, 7.685767], [-0.01062, 3.855427, 0.005463], [-0.002502, 5.769281, 1.931474], [1.923509, 3.855427, 1.939593], [1.923509, 5.769281, 0.005463], [0.001768, 3.852447, 3.855079], [0.00143, 5.769281, 5.771913], [1.923509, 3.845463, 5.771913], [1.923509, 5.769281, 3.848095], [0.001768, 3.852447, 7.688747], [-0.002502, 5.769281, 9.612352], [1.923509, 3.855427, 9.604234], [1.923509, 5.769281, 7.695731], [-0.01062, 7.683135, 0.005463], [-0.017704, 9.594518, 1.946676], [1.923509, 7.683135, 1.939593], [1.923509, 9.498395, 0.005463], [0.001768, 7.686115, 3.855079], [-0.002502, 9.60972, 5.771913], [1.923509, 7.693099, 5.771913], [1.923509, 9.601602, 3.858059], [0.001768, 7.686115, 7.688747], [-0.017704, 9.594518, 9.59715], [1.923509, 7.683135, 9.604234], [1.923509, 9.601602, 7.685767], [3.960845, 0.002831, 0.005463], [3.864722, 1.944044, 1.946676], [5.776105, 0.002831, 1.939593], [5.776105, 1.936961, 0.005463], [3.857638, 0.002831, 3.858059], [3.84952, 1.928842, 5.771913], [5.766141, 0.002831, 5.771913], [5.773125, 1.924572, 3.855079], [3.857638, 0.002831, 7.685767], [3.864722, 1.944044, 9.59715], [5.776105, 0.002831, 9.604234], [5.773125, 1.924572, 7.688747], [3.857638, 3.855427, 0.005463], [3.84952, 5.769281, 1.931474], [5.773125, 3.852447, 1.927204], [5.766141, 5.769281, 0.005463], [3.845249, 3.852447, 3.855079], [3.845588, 5.769281, 5.771913], [5.768887, 3.848209, 5.771913], [5.768887, 5.769281, 3.850841], [3.845249, 3.852447, 7.688747], [3.84952, 5.769281, 9.612352], [5.773125, 3.852447, 9.616623], [5.768887, 5.769281, 7.692985], [3.857638, 7.683135, 0.005463], [3.864722, 9.594518, 1.946676], [5.773125, 7.686115, 1.927204], [5.776105, 9.601602, 0.005463], [3.845249, 7.686115, 3.855079], [3.84952, 9.60972, 5.771913], [5.768887, 7.690353, 5.771913], [5.773125, 9.613991, 3.855079], [3.845249, 7.686115, 7.688747], [3.864722, 9.594518, 9.59715], [5.773125, 7.686115, 9.616623], [5.773125, 9.613991, 7.688747], [7.689959, 0.002831, 0.005463], [7.689959, 1.928842, 1.931474], [9.603813, 0.002831, 1.939593], [9.603813, 1.936961, 0.005463], [7.689959, 0.002831, 3.848095], [7.689959, 1.92491, 5.771913], [9.613777, 0.002831, 5.771913], [9.606793, 1.924572, 3.855079], [7.689959, 0.002831, 7.695731], [7.689959, 1.928842, 9.612352], [9.603813, 0.002831, 9.604234], [9.606793, 1.924572, 7.688747], [7.689959, 3.845463, 0.005463], [7.689959, 5.769281, 1.927542], [9.606793, 3.852447, 1.927204], [9.613777, 5.769281, 0.005463], [7.689959, 3.848209, 3.850841], [7.689959, 5.769281, 5.771913], [9.611031, 3.848209, 5.771913], [9.611031, 5.769281, 3.850841], [7.689959, 3.848209, 7.692985], [7.689959, 5.769281, 9.616284], [9.606793, 3.852447, 9.616623], [9.611031, 5.769281, 7.692985], [7.689959, 7.693099, 0.005463], [7.689959, 9.60972, 1.931474], [9.606793, 7.686115, 1.927204], [9.603813, 9.601602, 0.005463], [7.689959, 7.690353, 3.850841], [7.689959, 9.613652, 5.771913], [9.611031, 7.690353, 5.771913], [9.606793, 9.613991, 3.855079], [7.689959, 7.690353, 7.692985], [7.689959, 9.60972, 9.612352], [9.606793, 7.686115, 9.616623], [9.606793, 9.613991, 7.688747], [1.923509, 0.002831, 0.005463]]}, "relaxed_by_dft_angstrom": {"symbols": ["Ir", "Ir", "Ir", "Ir", "Ir", "Ir", "Ir", "Ir", "Ir", "Ir", "Ir", "Ir", "Ir", "Ir", "Ir", "Ir", "Ir", "Ir", "Ir", "Ir", "Ir", "Ir", "Ir", "Ir", "Ir", "Ir", "Ir", "Ir", "Ir", "Ir", "Ir", "Ir", "Ir", "Ir", "Ir", "Ir", "Ir", "Ir", "Ir", "Ir", "Ir", "Ir", "Ir", "Ir", "Ir", "Ir", "Ir", "Ir", "Ir", "Ir", "Ir", "Ir", "Ir", "Ir", "Ir", "Ir", "Ir", "Ir", "Ir", "Ir", "Ir", "Ir", "Ir", "Ir", "Ir", "Ir", "Ir", "Ir", "Ir", "Ir", "Ir", "Ir", "Ir", "Ir", "Ir", "Ir", "Ir", "Ir", "Ir", "Ir", "Ir", "Ir", "Ir", "Ir", "Ir", "Ir", "Ir", "Ir", "Ir", "Ir", "Ir", "Ir", "Ir", "Ir", "Ir", "Ir", "Ir", "Ir", "Ir", "Ir", "Ir", "Ir", "Ir", "Ir", "Ir", "Ir", "Ir", "Ir", "C"], "cell": [[11.5329, 0.0, 0.0], [0.0, 11.5329, 0.0], [0.0, 0.0, 11.5329]], "positions": [[-0.107011, 0.002831, 0.005463], [-0.02337, 1.94971, 1.952342], [1.923509, 0.002831, 2.035983], [1.923509, 2.033351, 0.005463], [-0.00845, 0.002831, 3.858886], [-0.003572, 1.929912, 5.771913], [1.923509, 0.002831, 5.771913], [1.923509, 1.93479, 3.858886], [-0.00845, 0.002831, 7.68494], [-0.02337, 1.94971, 9.591484], [1.923509, 0.002831, 9.507843], [1.923509, 1.93479, 7.68494], [-0.00845, 3.856254, 0.005463], [-0.003572, 5.769281, 1.932544], [1.923509, 3.856254, 1.937422], [1.923509, 5.769281, 0.005463], [0.001079, 3.852888, 3.85552], [0.001763, 5.769281, 5.771913], [1.923509, 3.844161, 5.771913], [1.923509, 5.769281, 3.846793], [0.001079, 3.852888, 7.688306], [-0.003572, 5.769281, 9.611282], [1.923509, 3.856254, 9.606404], [1.923509, 5.769281, 7.697033], [-0.00845, 7.682308, 0.005463], [-0.02337, 9.588852, 1.952342], [1.923509, 7.682308, 1.937422], [1.923509, 9.505211, 0.005463], [0.001079, 7.685674, 3.85552], [-0.003572, 9.60865, 5.771913], [1.923509, 7.694401, 5.771913], [1.923509, 9.603772, 3.858886], [0.001079, 7.685674, 7.688306], [-0.02337, 9.588852, 9.591484], [1.923509, 7.682308, 9.606404], [1.923509, 9.603772, 7.68494], [3.954029, 0.002831, 0.005463], [3.870388, 1.94971, 1.952342], [5.776932, 0.002831, 1.937422], [5.776932, 1.93479, 0.005463], [3.855468, 0.002831, 3.858886], [3.85059, 1.929912, 5.771913], [5.764839, 0.002831, 5.771913], [5.773566, 1.925261, 3.85552], [3.855468, 0.002831, 7.68494], [3.870388, 1.94971, 9.591484], [5.776932, 0.002831, 9.606404], [5.773566, 1.925261, 7.688306], [3.855468, 3.856254, 0.005463], [3.85059, 5.769281, 1.932544], [5.773566, 3.852888, 1.927893], [5.764839, 5.769281, 0.005463], [3.845939, 3.852888, 3.85552], [3.845255, 5.769281, 5.771913], [5.769292, 3.848614, 5.771913], [5.769292, 5.769281, 3.851246], [3.845939, 3.852888, 7.688306], [3.85059, 5.769281, 9.611282], [5.773566, 3.852888, 9.615933], [5.769292, 5.769281, 7.69258], [3.855468, 7.682308, 0.005463], [3.870388, 9.588852, 1.952342], [5.773566, 7.685674, 1.927893], [5.776932, 9.603772, 0.005463], [3.845939, 7.685674, 3.85552], [3.85059, 9.60865, 5.771913], [5.769292, 7.689948, 5.771913], [5.773566, 9.613301, 3.85552], [3.845939, 7.685674, 7.688306], [3.870388, 9.588852, 9.591484], [5.773566, 7.685674, 9.615933], [5.773566, 9.613301, 7.688306], [7.689959, 0.002831, 0.005463], [7.689959, 1.929912, 1.932544], [9.602986, 0.002831, 1.937422], [9.602986, 1.93479, 0.005463], [7.689959, 0.002831, 3.846793], [7.689959, 1.924577, 5.771913], [9.615079, 0.002831, 5.771913], [9.606352, 1.925261, 3.85552], [7.689959, 0.002831, 7.697033], [7.689959, 1.929912, 9.611282], [9.602986, 0.002831, 9.606404], [9.606352, 1.925261, 7.688306], [7.689959, 3.844161, 0.005463], [7.689959, 5.769281, 1.927209], [9.606352, 3.852888, 1.927893], [9.615079, 5.769281, 0.005463], [7.689959, 3.848614, 3.851246], [7.689959, 5.769281, 5.771913], [9.610626, 3.848614, 5.771913], [9.610626, 5.769281, 3.851246], [7.689959, 3.848614, 7.69258], [7.689959, 5.769281, 9.616617], [9.606352, 3.852888, 9.615933], [9.610626, 5.769281, 7.69258], [7.689959, 7.694401, 0.005463], [7.689959, 9.60865, 1.932544], [9.606352, 7.685674, 1.927893], [9.602986, 9.603772, 0.005463], [7.689959, 7.689948, 3.851246], [7.689959, 9.613985, 5.771913], [9.610626, 7.689948, 5.771913], [9.606352, 9.613301, 3.85552], [7.689959, 7.689948, 7.69258], [7.689959, 9.60865, 9.611282], [9.606352, 7.685674, 9.615933], [9.606352, 9.613301, 7.688306], [1.923509, 0.002831, 0.005463]]}}, {"cell": "clean Σ5(210) tilt boundary", "k_mesh": [4, 4, 2], "energy_eV": -1051473.5005912539, "stress_GPa": [[4.3526, 0.0093, -0.1325], [0.0093, 4.9771, -0.5506], [-0.1325, -0.5506, -0.8542]], "total_site_moment_bohr_magnetons": 0.0, "start_made_by": "relaxation in the learned potential PET-OMat", "start_angstrom": {"symbols": ["Ir", "Ir", "Ir", "Ir", "Ir", "Ir", "Ir", "Ir", "Ir", "Ir", "Ir", "Ir", "Ir", "Ir", "Ir", "Ir", "Ir", "Ir", "Ir", "Ir", "Ir", "Ir", "Ir", "Ir", "Ir", "Ir", "Ir", "Ir", "Ir", "Ir", "Ir", "Ir", "Ir", "Ir", "Ir", "Ir", "Ir", "Ir", "Ir", "Ir", "Ir", "Ir", "Ir", "Ir", "Ir", "Ir", "Ir", "Ir", "Ir", "Ir", "Ir", "Ir", "Ir", "Ir", "Ir", "Ir", "Ir", "Ir", "Ir", "Ir", "Ir", "Ir", "Ir", "Ir", "Ir", "Ir", "Ir", "Ir", "Ir", "Ir", "Ir", "Ir", "Ir", "Ir", "Ir", "Ir", "Ir", "Ir", "Ir", "Ir", "Ir", "Ir", "Ir", "Ir", "Ir", "Ir", "Ir", "Ir"], "cell": [[7.6886, 0.0, 0.0], [0.0, 8.596116, 0.0], [1.890114, -0.787977, 19.69206]], "positions": [[5.745089, 3.503248, 15.555771], [5.747424, 0.955729, 16.19717], [3.823644, 2.66085, 17.117439], [3.823365, 0.11737, 18.029207], [5.74536, 1.806899, 18.804414], [9.588914, -0.77176, 19.70333], [1.931605, 1.735617, 0.910186], [3.853599, 3.425146, 1.685393], [3.85332, 0.881667, 2.597161], [1.929541, 2.586787, 3.51743], [1.931875, 0.039269, 4.158829], [3.830864, 1.742707, 14.346239], [5.760221, 3.463011, 13.145209], [1.914911, 0.926556, 12.472252], [3.837182, 2.613787, 11.614304], [3.838353, 0.076797, 10.681749], [1.916332, 1.771258, 9.8573], [3.838612, 3.46572, 9.032851], [3.839782, 0.92873, 8.100296], [5.762053, 2.61596, 7.242348], [1.916743, 0.079505, 6.569391], [3.8461, 1.79981, 5.368361], [7.667239, 7.801306, 15.555771], [7.669574, 5.253787, 16.19717], [5.745794, 6.958908, 17.117439], [5.745515, 4.415428, 18.029207], [7.66751, 6.104957, 18.804414], [3.822464, 3.526299, 19.70333], [3.853755, 6.033675, 0.910186], [5.775749, 7.723204, 1.685393], [5.77547, 5.179725, 2.597161], [3.851691, 6.884845, 3.51743], [3.854025, 4.337327, 4.158829], [5.753014, 6.040765, 14.346239], [7.682371, 7.761069, 13.145209], [3.837061, 5.224614, 12.472252], [5.759332, 6.911845, 11.614304], [5.760503, 4.374855, 10.681749], [3.838482, 6.069316, 9.8573], [5.760762, 7.763778, 9.032851], [5.761932, 5.226788, 8.100296], [7.684203, 6.914018, 7.242348], [3.838893, 4.377563, 6.569391], [5.76825, 6.097868, 5.368361], [1.900789, 3.503248, 15.555771], [1.903124, 0.955729, 16.19717], [7.667944, 2.66085, 17.117439], [7.667665, 0.11737, 18.029207], [1.90106, 1.806899, 18.804414], [5.744614, -0.77176, 19.70333], [5.775905, 1.735617, 0.910186], [7.697899, 3.425146, 1.685393], [7.69762, 0.881667, 2.597161], [5.773841, 2.586787, 3.51743], [5.776175, 0.039269, 4.158829], [7.675164, 1.742707, 14.346239], [1.915921, 3.463011, 13.145209], [5.759211, 0.926556, 12.472252], [7.681482, 2.613787, 11.614304], [7.682653, 0.076797, 10.681749], [5.760632, 1.771258, 9.8573], [7.682912, 3.46572, 9.032851], [7.684082, 0.92873, 8.100296], [1.917753, 2.61596, 7.242348], [5.761043, 0.079505, 6.569391], [7.6904, 1.79981, 5.368361], [3.822939, 7.801306, 15.555771], [3.825274, 5.253787, 16.19717], [1.901494, 6.958908, 17.117439], [1.901215, 4.415428, 18.029207], [3.82321, 6.104957, 18.804414], [7.666764, 3.526299, 19.70333], [7.698055, 6.033675, 0.910186], [1.931449, 7.723204, 1.685393], [1.93117, 5.179725, 2.597161], [7.695991, 6.884845, 3.51743], [7.698325, 4.337327, 4.158829], [1.908714, 6.040765, 14.346239], [3.838071, 7.761069, 13.145209], [7.681361, 5.224614, 12.472252], [1.915032, 6.911845, 11.614304], [1.916203, 4.374855, 10.681749], [7.682782, 6.069316, 9.8573], [1.916462, 7.763778, 9.032851], [1.917632, 5.226788, 8.100296], [3.839903, 6.914018, 7.242348], [7.683193, 4.377563, 6.569391], [1.92395, 6.097868, 5.368361]]}, "relaxed_by_dft_angstrom": {"symbols": ["Ir", "Ir", "Ir", "Ir", "Ir", "Ir", "Ir", "Ir", "Ir", "Ir", "Ir", "Ir", "Ir", "Ir", "Ir", "Ir", "Ir", "Ir", "Ir", "Ir", "Ir", "Ir", "Ir", "Ir", "Ir", "Ir", "Ir", "Ir", "Ir", "Ir", "Ir", "Ir", "Ir", "Ir", "Ir", "Ir", "Ir", "Ir", "Ir", "Ir", "Ir", "Ir", "Ir", "Ir", "Ir", "Ir", "Ir", "Ir", "Ir", "Ir", "Ir", "Ir", "Ir", "Ir", "Ir", "Ir", "Ir", "Ir", "Ir", "Ir", "Ir", "Ir", "Ir", "Ir", "Ir", "Ir", "Ir", "Ir", "Ir", "Ir", "Ir", "Ir", "Ir", "Ir", "Ir", "Ir", "Ir", "Ir", "Ir", "Ir", "Ir", "Ir", "Ir", "Ir", "Ir", "Ir", "Ir", "Ir"], "cell": [[7.6886, 0.0, 0.0], [0.0, 8.596116, 0.0], [1.890114, -0.787977, 19.69206]], "positions": [[5.74507, 3.507151, 15.552543], [5.747005, 0.956034, 16.211395], [3.823816, 2.675228, 17.130633], [3.823173, 0.119091, 18.03017], [5.745044, 1.812595, 18.803664], [9.588914, -0.771759, 19.70333], [1.93192, 1.729922, 0.910936], [3.853791, 3.423425, 1.68443], [3.853148, 0.867288, 2.583967], [1.929959, 2.586482, 3.503205], [1.931894, 0.035366, 4.162057], [3.831095, 1.735178, 14.336162], [5.760134, 3.450643, 13.148311], [1.9144, 0.919624, 12.457436], [3.837119, 2.622709, 11.604818], [3.838188, 0.066675, 10.683471], [1.916332, 1.771258, 9.8573], [3.838776, 3.475842, 9.031129], [3.839846, 0.919807, 8.109782], [5.762564, 2.622892, 7.257164], [1.91683, 0.091873, 6.566289], [3.84587, 1.807338, 5.378438], [7.66722, 7.805209, 15.552543], [7.669155, 5.254092, 16.211395], [5.745966, 6.973286, 17.130633], [5.745323, 4.417149, 18.03017], [7.667194, 6.110653, 18.803664], [3.822464, 3.526299, 19.70333], [3.85407, 6.02798, 0.910936], [5.775941, 7.721483, 1.68443], [5.775298, 5.165346, 2.583967], [3.852109, 6.88454, 3.503205], [3.854044, 4.333424, 4.162057], [5.753245, 6.033236, 14.336162], [7.682284, 7.748701, 13.148311], [3.83655, 5.217682, 12.457436], [5.759269, 6.920767, 11.604818], [5.760338, 4.364733, 10.683471], [3.838482, 6.069316, 9.8573], [5.760926, 7.7739, 9.031129], [5.761996, 5.217865, 8.109782], [7.684714, 6.92095, 7.257164], [3.83898, 4.389931, 6.566289], [5.76802, 6.105396, 5.378438], [1.90077, 3.507151, 15.552543], [1.902705, 0.956034, 16.211395], [7.668116, 2.675228, 17.130633], [7.667473, 0.119091, 18.03017], [1.900744, 1.812595, 18.803664], [5.744614, -0.771759, 19.70333], [5.77622, 1.729922, 0.910936], [7.698091, 3.423425, 1.68443], [7.697448, 0.867288, 2.583967], [5.774259, 2.586482, 3.503205], [5.776194, 0.035366, 4.162057], [7.675395, 1.735178, 14.336162], [1.915834, 3.450643, 13.148311], [5.7587, 0.919624, 12.457436], [7.681419, 2.622709, 11.604818], [7.682488, 0.066675, 10.683471], [5.760632, 1.771258, 9.8573], [7.683076, 3.475842, 9.031129], [7.684146, 0.919807, 8.109782], [1.918264, 2.622892, 7.257164], [5.76113, 0.091873, 6.566289], [7.69017, 1.807338, 5.378438], [3.82292, 7.805209, 15.552543], [3.824855, 5.254092, 16.211395], [1.901666, 6.973286, 17.130633], [1.901023, 4.417149, 18.03017], [3.822894, 6.110653, 18.803664], [7.666764, 3.526299, 19.70333], [7.69837, 6.02798, 0.910936], [1.931641, 7.721483, 1.68443], [1.930998, 5.165346, 2.583967], [7.696409, 6.88454, 3.503205], [7.698344, 4.333424, 4.162057], [1.908945, 6.033236, 14.336162], [3.837984, 7.748701, 13.148311], [7.68085, 5.217682, 12.457436], [1.914969, 6.920767, 11.604818], [1.916038, 4.364733, 10.683471], [7.682782, 6.069316, 9.8573], [1.916626, 7.7739, 9.031129], [1.917696, 5.217865, 8.109782], [3.840414, 6.92095, 7.257164], [7.68328, 4.389931, 6.566289], [1.92372, 6.105396, 5.378438]]}}, {"cell": "Σ5(210) tilt boundary with one C", "site": "interstitial, 6 neighbours at 2.04–2.20 Å and the next at 3.45", "energy_from_the_grain_eV": -1.618, "k_mesh": [4, 4, 2], "energy_eV": -1051724.0668942782, "stress_GPa": [[3.2444, 0.0071, -0.1231], [0.0071, 3.475, -0.4497], [-0.1231, -0.4497, -3.0816]], "total_site_moment_bohr_magnetons": 0.0, "start_made_by": "relaxation in the learned potential PET-OMat", "start_angstrom": {"symbols": ["Ir", "Ir", "Ir", "Ir", "Ir", "Ir", "Ir", "Ir", "Ir", "Ir", "Ir", "Ir", "Ir", "Ir", "Ir", "Ir", "Ir", "Ir", "Ir", "Ir", "Ir", "Ir", "Ir", "Ir", "Ir", "Ir", "Ir", "Ir", "Ir", "Ir", "Ir", "Ir", "Ir", "Ir", "Ir", "Ir", "Ir", "Ir", "Ir", "Ir", "Ir", "Ir", "Ir", "Ir", "Ir", "Ir", "Ir", "Ir", "Ir", "Ir", "Ir", "Ir", "Ir", "Ir", "Ir", "Ir", "Ir", "Ir", "Ir", "Ir", "Ir", "Ir", "Ir", "Ir", "Ir", "Ir", "Ir", "Ir", "Ir", "Ir", "Ir", "Ir", "Ir", "Ir", "Ir", "Ir", "Ir", "Ir", "Ir", "Ir", "Ir", "Ir", "Ir", "Ir", "Ir", "Ir", "Ir", "Ir", "C"], "cell": [[7.6886, 0.0, 0.0], [0.0, 8.596116, 0.0], [1.890114, -0.787977, 19.69206]], "positions": [[5.745057, 3.495172, 15.572289], [5.745375, 0.933287, 16.252853], [3.838991, 2.688075, 17.193656], [3.815741, 0.112309, 18.041293], [5.744598, 1.797887, 18.833095], [9.588723, -0.776399, 19.727098], [1.93295, 1.724548, 0.92615], [3.853916, 3.418034, 1.701848], [3.853701, 0.864344, 2.596935], [1.930976, 2.584781, 3.514096], [1.933039, 0.03261, 4.16749], [3.955549, 1.746395, 14.343859], [5.759605, 3.456733, 13.138813], [1.915175, 0.886007, 12.41345], [3.853802, 2.647333, 11.550629], [3.833497, 0.074757, 10.678209], [1.916426, 1.787317, 9.831762], [3.837111, 3.487594, 9.012628], [3.840632, 0.929411, 8.101342], [5.762673, 2.632514, 7.245227], [1.916302, 0.102277, 6.564569], [3.844626, 1.809849, 5.384358], [7.648782, 7.767432, 15.559559], [7.659759, 5.24347, 16.240015], [5.74599, 6.960408, 17.164115], [5.745383, 4.407342, 18.049375], [7.668642, 6.105409, 18.826554], [3.820736, 3.525833, 19.731015], [3.854371, 6.027185, 0.927977], [5.776228, 7.71714, 1.699621], [5.774431, 5.164296, 2.598936], [3.85279, 6.883447, 3.515019], [3.85436, 4.328432, 4.167149], [5.751988, 6.017596, 14.346122], [7.668524, 7.730324, 13.150166], [3.845538, 5.218954, 12.439178], [5.759648, 6.922658, 11.583511], [5.760423, 4.370686, 10.672905], [3.838069, 6.079415, 9.846507], [5.761134, 7.786794, 9.028496], [5.762042, 5.232685, 8.102594], [7.684608, 6.932403, 7.251264], [3.841326, 4.405986, 6.562873], [5.76717, 6.110473, 5.391289], [1.898899, 3.543653, 15.586954], [1.902558, 0.911688, 16.265215], [7.652039, 2.68756, 17.195306], [7.674246, 0.112054, 18.041851], [1.900583, 1.812889, 18.838906], [5.744451, -0.774345, 19.718051], [5.775639, 1.724652, 0.926441], [7.698464, 3.418116, 1.707003], [7.697805, 0.864261, 2.599705], [5.774611, 2.584805, 3.514563], [5.775821, 0.03258, 4.168009], [7.55117, 1.745637, 14.350731], [1.918434, 3.510887, 13.127096], [5.75874, 0.911604, 12.433923], [7.666511, 2.646892, 11.552246], [7.687842, 0.075345, 10.678511], [5.760793, 1.774743, 9.840896], [7.684765, 3.487561, 9.013552], [7.683411, 0.92923, 8.101267], [1.918153, 2.633885, 7.238017], [5.760554, 0.101779, 6.565809], [7.689593, 1.810107, 5.38363], [3.840456, 7.765619, 15.56009], [3.832897, 5.242204, 16.240392], [1.901153, 6.96866, 17.14952], [1.900911, 4.406512, 18.061952], [3.821157, 6.105257, 18.826306], [7.668207, 3.525746, 19.731256], [7.698495, 6.027502, 0.935348], [1.932028, 7.717165, 1.698862], [1.93283, 5.164399, 2.598712], [7.696948, 6.884441, 3.518022], [7.698956, 4.330192, 4.166935], [1.907595, 5.985384, 14.348083], [3.852429, 7.731617, 13.151084], [7.673621, 5.21798, 12.439761], [1.915875, 6.930815, 11.595311], [1.916272, 4.370568, 10.660122], [7.683616, 6.079363, 9.846891], [1.916726, 7.782719, 9.020164], [1.917642, 5.233449, 8.092795], [3.840357, 6.932587, 7.251045], [7.679854, 4.405163, 6.563178], [1.922405, 6.11052, 5.387359], [1.908977, 1.740193, 14.34081]]}, "relaxed_by_dft_angstrom": {"symbols": ["Ir", "Ir", "Ir", "Ir", "Ir", "Ir", "Ir", "Ir", "Ir", "Ir", "Ir", "Ir", "Ir", "Ir", "Ir", "Ir", "Ir", "Ir", "Ir", "Ir", "Ir", "Ir", "Ir", "Ir", "Ir", "Ir", "Ir", "Ir", "Ir", "Ir", "Ir", "Ir", "Ir", "Ir", "Ir", "Ir", "Ir", "Ir", "Ir", "Ir", "Ir", "Ir", "Ir", "Ir", "Ir", "Ir", "Ir", "Ir", "Ir", "Ir", "Ir", "Ir", "Ir", "Ir", "Ir", "Ir", "Ir", "Ir", "Ir", "Ir", "Ir", "Ir", "Ir", "Ir", "Ir", "Ir", "Ir", "Ir", "Ir", "Ir", "Ir", "Ir", "Ir", "Ir", "Ir", "Ir", "Ir", "Ir", "Ir", "Ir", "Ir", "Ir", "Ir", "Ir", "Ir", "Ir", "Ir", "Ir", "C"], "cell": [[7.6886, 0.0, 0.0], [0.0, 8.596116, 0.0], [1.890114, -0.787977, 19.69206]], "positions": [[5.746315, 3.478844, 15.573851], [5.746835, 0.921235, 16.25308], [3.832887, 2.678746, 17.188489], [3.813935, 0.106531, 18.033602], [5.744311, 1.792045, 18.833211], [9.588524, -0.781525, 19.726328], [1.931995, 1.720067, 0.923326], [3.853514, 3.41347, 1.699178], [3.853178, 0.861137, 2.596583], [1.930659, 2.579952, 3.512997], [1.93264, 0.027634, 4.168592], [3.948404, 1.742365, 14.354781], [5.759218, 3.464035, 13.137719], [1.914616, 0.890998, 12.426938], [3.84917, 2.652706, 11.551099], [3.832216, 0.08468, 10.686098], [1.916846, 1.792703, 9.834961], [3.837346, 3.496283, 9.00978], [3.839854, 0.936998, 8.103044], [5.763371, 2.638373, 7.247465], [1.917087, 0.111028, 6.565501], [3.845429, 1.813661, 5.384911], [7.642011, 7.750597, 15.559055], [7.658909, 5.232054, 16.242283], [5.745898, 6.949501, 17.16665], [5.744934, 4.401857, 18.045115], [7.669098, 6.097002, 18.831022], [3.819575, 3.520622, 19.73302], [3.85437, 6.021895, 0.924789], [5.776407, 7.712519, 1.701338], [5.773574, 5.160532, 2.599012], [3.85139, 6.878755, 3.513899], [3.853799, 4.321614, 4.167132], [5.752666, 6.005074, 14.351438], [7.664244, 7.732386, 13.155294], [3.843268, 5.22392, 12.434056], [5.759447, 6.926194, 11.581064], [5.760952, 4.381333, 10.67397], [3.837215, 6.086119, 9.842464], [5.761205, 7.794831, 9.029538], [5.762375, 5.241231, 8.103181], [7.685684, 6.940233, 7.248278], [3.843019, 4.41597, 6.561921], [5.768719, 6.114707, 5.391975], [1.898444, 3.552253, 15.584106], [1.902471, 0.905967, 16.253168], [7.658101, 2.678209, 17.19027], [7.675719, 0.105899, 18.034118], [1.900686, 1.802223, 18.83681], [5.744251, -0.779298, 19.71832], [5.775671, 1.72056, 0.923372], [7.698025, 3.412969, 1.707144], [7.697129, 0.859446, 2.596587], [5.773348, 2.579692, 3.513028], [5.775463, 0.027186, 4.169599], [7.556874, 1.742074, 14.357751], [1.918016, 3.532517, 13.133198], [5.758244, 0.916912, 12.428192], [7.670088, 2.652704, 11.55264], [7.689327, 0.084977, 10.686646], [5.761203, 1.784539, 9.83958], [7.685233, 3.495595, 9.010612], [7.684665, 0.936167, 8.103831], [1.918249, 2.640251, 7.237724], [5.761428, 0.110064, 6.56668], [7.690732, 1.812996, 5.383224], [3.84888, 7.749397, 15.559486], [3.833149, 5.230977, 16.241264], [1.901293, 6.960252, 17.145248], [1.900785, 4.399669, 18.064], [3.820631, 6.097078, 18.830506], [7.669018, 3.520679, 19.733061], [7.69769, 6.023122, 0.93578], [1.930945, 7.711991, 1.699442], [1.932633, 5.161211, 2.597756], [7.696731, 6.880233, 3.519349], [7.699269, 4.321959, 4.167763], [1.908359, 6.01309, 14.35397], [3.856905, 7.7339, 13.155914], [7.676243, 5.223, 12.435069], [1.915583, 6.938479, 11.596493], [1.9165, 4.375343, 10.656817], [7.68456, 6.086, 9.842995], [1.916897, 7.791456, 9.021041], [1.917963, 5.242595, 8.090288], [3.840243, 6.940109, 7.246965], [7.679526, 4.415649, 6.562305], [1.922225, 6.113165, 5.390047], [1.908393, 1.742674, 14.337382]]}}, {"cell": "Σ5(210) tilt boundary with one C", "site": "interstitial, 5 neighbours at 1.97–2.15 Å and the next at 3.14", "energy_from_the_grain_eV": -1.404, "k_mesh": [4, 4, 2], "energy_eV": -1051723.8731189189, "stress_GPa": [[2.9828, -0.2197, -0.2806], [-0.2197, 3.1185, -0.3946], [-0.2806, -0.3946, -2.3948]], "total_site_moment_bohr_magnetons": 0.0, "start_made_by": "relaxation in the learned potential PET-OMat", "start_angstrom": {"symbols": ["Ir", "Ir", "Ir", "Ir", "Ir", "Ir", "Ir", "Ir", "Ir", "Ir", "Ir", "Ir", "Ir", "Ir", "Ir", "Ir", "Ir", "Ir", "Ir", "Ir", "Ir", "Ir", "Ir", "Ir", "Ir", "Ir", "Ir", "Ir", "Ir", "Ir", "Ir", "Ir", "Ir", "Ir", "Ir", "Ir", "Ir", "Ir", "Ir", "Ir", "Ir", "Ir", "Ir", "Ir", "Ir", "Ir", "Ir", "Ir", "Ir", "Ir", "Ir", "Ir", "Ir", "Ir", "Ir", "Ir", "Ir", "Ir", "Ir", "Ir", "Ir", "Ir", "Ir", "Ir", "Ir", "Ir", "Ir", "Ir", "Ir", "Ir", "Ir", "Ir", "Ir", "Ir", "Ir", "Ir", "Ir", "Ir", "Ir", "Ir", "Ir", "Ir", "Ir", "Ir", "Ir", "Ir", "Ir", "Ir", "C"], "cell": [[7.6886, 0.0, 0.0], [0.0, 8.596116, 0.0], [1.890114, -0.787977, 19.69206]], "positions": [[5.744912, 3.51451, 15.558602], [5.747378, 0.962853, 16.212276], [3.822485, 2.679576, 17.124563], [3.820115, 0.126768, 18.02876], [5.743978, 1.820598, 18.796072], [9.585247, -0.765851, 19.702246], [1.932877, 1.742427, 0.899908], [3.854338, 3.436875, 1.669148], [3.86807, 0.883712, 2.562361], [1.928029, 2.623035, 3.468682], [1.91634, 0.112725, 4.139141], [3.834134, 1.746676, 14.34596], [5.768141, 3.464261, 13.159285], [1.919064, 0.928382, 12.474472], [3.845274, 2.631544, 11.626081], [3.849775, 0.075326, 10.693156], [1.926402, 1.784526, 9.881959], [3.849191, 3.4908, 9.060251], [3.863907, 0.941222, 8.141708], [5.784257, 2.628104, 7.281931], [1.917903, 0.160182, 6.596615], [3.870092, 1.865912, 5.392151], [7.66524, 7.812082, 15.55638], [7.67007, 5.263059, 16.212662], [5.744312, 6.981384, 17.131884], [5.742698, 4.424572, 18.017811], [7.664744, 6.117455, 18.802841], [3.822103, 3.532734, 19.690004], [3.841213, 6.037805, 0.896657], [5.764419, 7.731197, 1.682016], [5.749332, 5.183895, 2.567698], [3.866603, 6.920717, 3.588171], [3.873717, 4.307561, 4.153651], [5.754699, 6.04578, 14.346841], [7.689851, 7.758719, 13.157178], [3.841703, 5.227564, 12.490429], [5.765285, 6.930173, 11.618763], [5.767253, 4.382513, 10.700407], [3.840664, 6.077318, 9.88524], [5.761085, 7.785738, 9.044491], [5.749055, 5.237011, 8.135516], [7.690581, 6.933142, 7.297769], [3.868534, 4.358812, 6.585962], [5.834057, 6.079225, 5.385817], [1.898266, 3.5172, 15.556868], [1.902261, 0.964341, 16.211823], [7.66888, 2.682462, 17.129535], [7.669621, 0.126294, 18.027014], [1.898828, 1.821223, 18.797331], [5.745901, -0.765929, 19.703052], [5.772677, 1.746507, 0.89705], [7.693258, 3.438963, 1.673418], [7.693879, 0.875823, 2.555183], [5.78344, 2.586465, 3.493623], [5.806426, 0.059062, 4.164875], [7.676761, 1.746426, 14.346675], [1.923677, 3.460567, 13.159964], [5.768588, 0.929598, 12.473809], [7.688436, 2.632206, 11.624607], [7.68724, 0.076917, 10.694493], [5.767832, 1.788448, 9.882573], [7.687545, 3.493339, 9.054794], [7.694377, 0.932467, 8.145737], [1.925158, 2.659081, 7.310743], [5.797384, 0.120353, 6.575542], [7.722906, 1.776705, 5.380667], [3.821955, 7.812766, 15.556229], [3.823697, 5.263193, 16.21332], [1.900816, 6.97985, 17.127888], [1.900967, 4.427501, 18.029444], [3.821712, 6.120324, 18.80543], [7.663874, 3.540552, 19.696938], [7.700859, 6.038042, 0.906517], [1.929755, 7.734774, 1.682432], [1.927046, 5.159416, 2.569789], [7.691175, 6.894408, 3.47609], [7.648611, 4.325056, 4.146901], [1.911684, 6.045948, 14.349186], [3.843842, 7.761122, 13.155823], [7.688843, 5.228925, 12.472856], [1.923523, 6.93302, 11.613818], [1.925525, 4.376752, 10.707715], [7.694832, 6.080877, 9.875066], [1.925195, 7.785523, 9.046589], [1.928491, 5.217799, 8.137077], [3.872004, 6.956189, 7.192289], [7.658905, 4.383581, 6.591522], [1.892153, 5.688596, 5.357949], [2.964507, 7.341129, 5.385566]]}, "relaxed_by_dft_angstrom": {"symbols": ["Ir", "Ir", "Ir", "Ir", "Ir", "Ir", "Ir", "Ir", "Ir", "Ir", "Ir", "Ir", "Ir", "Ir", "Ir", "Ir", "Ir", "Ir", "Ir", "Ir", "Ir", "Ir", "Ir", "Ir", "Ir", "Ir", "Ir", "Ir", "Ir", "Ir", "Ir", "Ir", "Ir", "Ir", "Ir", "Ir", "Ir", "Ir", "Ir", "Ir", "Ir", "Ir", "Ir", "Ir", "Ir", "Ir", "Ir", "Ir", "Ir", "Ir", "Ir", "Ir", "Ir", "Ir", "Ir", "Ir", "Ir", "Ir", "Ir", "Ir", "Ir", "Ir", "Ir", "Ir", "Ir", "Ir", "Ir", "Ir", "Ir", "Ir", "Ir", "Ir", "Ir", "Ir", "Ir", "Ir", "Ir", "Ir", "Ir", "Ir", "Ir", "Ir", "Ir", "Ir", "Ir", "Ir", "Ir", "Ir", "C"], "cell": [[7.6886, 0.0, 0.0], [0.0, 8.596116, 0.0], [1.890114, -0.787977, 19.69206]], "positions": [[5.741676, 3.514358, 15.559455], [5.746684, 0.962327, 16.21198], [3.821141, 2.678753, 17.124799], [3.815937, 0.127486, 18.031531], [5.741919, 1.82255, 18.795262], [9.584289, -0.763251, 19.70195], [1.930885, 1.747469, 0.898713], [3.850014, 3.437355, 1.667928], [3.86122, 0.883108, 2.565374], [1.926441, 2.627471, 3.46811], [1.901603, 0.12577, 4.144848], [3.83689, 1.743525, 14.348877], [5.774718, 3.463667, 13.161231], [1.921147, 0.929634, 12.472963], [3.84872, 2.631262, 11.627764], [3.853753, 0.07052, 10.694914], [1.931728, 1.785492, 9.881837], [3.850236, 3.487986, 9.061076], [3.861418, 0.935136, 8.138657], [5.7809, 2.628606, 7.285275], [1.908963, 0.153933, 6.591671], [3.879056, 1.869014, 5.38728], [7.663742, 7.809963, 15.558176], [7.66907, 5.262614, 16.213642], [5.742108, 6.982457, 17.134238], [5.737964, 4.424316, 18.017034], [7.660961, 6.117155, 18.805695], [3.820452, 3.53775, 19.693309], [3.839823, 6.047192, 0.903764], [5.762522, 7.737043, 1.688616], [5.752858, 5.184836, 2.571723], [3.873391, 6.928412, 3.600265], [3.871914, 4.305098, 4.151284], [5.757101, 6.042095, 14.34183], [7.693434, 7.756755, 13.15668], [3.841306, 5.225019, 12.491068], [5.767286, 6.927959, 11.615147], [5.766335, 4.381434, 10.69872], [3.84588, 6.082146, 9.876909], [5.766909, 7.784592, 9.040946], [5.755254, 5.237496, 8.128853], [7.688003, 6.932287, 7.301157], [3.875213, 4.350237, 6.589103], [5.840289, 6.072926, 5.387972], [1.895769, 3.514312, 15.559296], [1.8991, 0.962994, 16.209769], [7.667172, 2.685247, 17.131729], [7.668449, 0.128196, 18.028636], [1.895646, 1.822791, 18.801638], [5.745108, -0.767783, 19.701372], [5.766854, 1.750107, 0.896249], [7.688828, 3.440963, 1.679705], [7.698009, 0.882515, 2.553138], [5.77483, 2.592776, 3.492189], [5.804264, 0.071042, 4.168434], [7.679183, 1.741001, 14.34917], [1.925972, 3.460809, 13.160846], [5.771153, 0.927868, 12.474853], [7.690899, 2.631817, 11.620994], [7.691552, 0.078817, 10.694998], [5.766117, 1.787551, 9.883224], [7.688047, 3.487919, 9.051089], [7.703401, 0.933039, 8.147272], [1.930948, 2.655926, 7.305514], [5.798825, 0.12595, 6.572609], [7.720176, 1.78637, 5.374018], [3.818384, 7.812318, 15.558104], [3.822014, 5.262462, 16.212627], [1.900073, 6.981022, 17.131455], [1.899359, 4.428169, 18.031887], [3.820931, 6.118676, 18.810771], [7.659635, 3.543544, 19.697685], [7.697229, 6.040115, 0.905791], [1.923331, 7.739314, 1.68992], [1.926615, 5.170069, 2.577991], [7.681546, 6.899638, 3.471175], [7.648313, 4.327528, 4.144131], [1.913041, 6.041302, 14.347748], [3.847652, 7.756914, 13.157151], [7.690478, 5.228148, 12.470303], [1.928261, 6.927566, 11.61296], [1.928757, 4.377263, 10.704862], [7.698596, 6.07686, 9.874497], [1.926007, 7.781728, 9.043052], [1.933873, 5.220132, 8.129598], [3.881869, 6.959187, 7.178901], [7.667721, 4.37211, 6.596966], [1.891716, 5.667182, 5.340417], [2.95558, 7.323051, 5.386962]]}}, {"cell": "Σ5(210) tilt boundary with one C", "site": "interstitial, 5 neighbours at 1.99–2.05 Å and the next at 3.03", "energy_from_the_grain_eV": -0.938, "k_mesh": [4, 4, 2], "energy_eV": -1051723.379797025, "stress_GPa": [[2.7396, 0.007, -0.1381], [0.007, 3.399, -0.3402], [-0.1381, -0.3402, -3.263]], "total_site_moment_bohr_magnetons": 0.0, "start_made_by": "relaxation in the learned potential PET-OMat", "start_angstrom": {"symbols": ["Ir", "Ir", "Ir", "Ir", "Ir", "Ir", "Ir", "Ir", "Ir", "Ir", "Ir", "Ir", "Ir", "Ir", "Ir", "Ir", "Ir", "Ir", "Ir", "Ir", "Ir", "Ir", "Ir", "Ir", "Ir", "Ir", "Ir", "Ir", "Ir", "Ir", "Ir", "Ir", "Ir", "Ir", "Ir", "Ir", "Ir", "Ir", "Ir", "Ir", "Ir", "Ir", "Ir", "Ir", "Ir", "Ir", "Ir", "Ir", "Ir", "Ir", "Ir", "Ir", "Ir", "Ir", "Ir", "Ir", "Ir", "Ir", "Ir", "Ir", "Ir", "Ir", "Ir", "Ir", "Ir", "Ir", "Ir", "Ir", "Ir", "Ir", "Ir", "Ir", "Ir", "Ir", "Ir", "Ir", "Ir", "Ir", "Ir", "Ir", "Ir", "Ir", "Ir", "Ir", "Ir", "Ir", "Ir", "Ir", "C"], "cell": [[7.6886, 0.0, 0.0], [0.0, 8.596116, 0.0], [1.890114, -0.787977, 19.69206]], "positions": [[5.747835, 3.489111, 15.556359], [5.749613, 0.944335, 16.213752], [3.824675, 2.662102, 17.125841], [3.829817, 0.104445, 18.018031], [5.748216, 1.796535, 18.799103], [9.59152, -0.807772, 19.669137], [1.934095, 1.719447, 0.883506], [3.857164, 3.412386, 1.679325], [3.855444, 0.867913, 2.536796], [1.947987, 2.601933, 3.479558], [2.034173, 0.009816, 4.188882], [3.829462, 1.741631, 14.353462], [5.755882, 3.473281, 13.160734], [1.910519, 0.939275, 12.47902], [3.834379, 2.64423, 11.621337], [3.835018, 0.092539, 10.709891], [1.911181, 1.795158, 9.883918], [3.835483, 3.503262, 9.051208], [3.836623, 0.949665, 8.164085], [5.755816, 2.651349, 7.282418], [1.941197, 0.116924, 6.620731], [3.845562, 1.769889, 5.359186], [7.670259, 7.78644, 15.557195], [7.670535, 5.239613, 16.211431], [5.748556, 6.955796, 17.123291], [5.748388, 4.397476, 18.022669], [7.668402, 6.091092, 18.798181], [3.827628, 3.514409, 19.697286], [3.857449, 5.998744, 0.90419], [5.760438, 7.697468, 1.655487], [5.793143, 5.152364, 2.586598], [3.856182, 6.846735, 3.483366], [3.857739, 4.318191, 4.172083], [5.7515, 6.038839, 14.35532], [7.678877, 7.771354, 13.162995], [3.833843, 5.234028, 12.478641], [5.7564, 6.938388, 11.626743], [5.759437, 4.386413, 10.70327], [3.835027, 6.090498, 9.889063], [5.757288, 7.793862, 9.069298], [5.757217, 5.238653, 8.134269], [7.6805, 6.954877, 7.313946], [3.834931, 4.412943, 6.584304], [5.740301, 6.092591, 5.446504], [1.90366, 3.491441, 15.556901], [1.905375, 0.944061, 16.209371], [7.672942, 2.662146, 17.125685], [7.666893, 0.104261, 18.017809], [1.903748, 1.797116, 18.788303], [5.747525, -0.783394, 19.693], [5.780476, 1.719212, 0.883872], [7.701249, 3.418, 1.676216], [7.701453, 0.891367, 2.464972], [5.764497, 2.601636, 3.479835], [5.679468, 0.011655, 4.189692], [7.674599, 1.741771, 14.353978], [1.91324, 3.473693, 13.160765], [5.756991, 0.939099, 12.47946], [7.678631, 2.645054, 11.622658], [7.679262, 0.091686, 10.711334], [5.759156, 1.795165, 9.883458], [7.679809, 3.501719, 9.048091], [7.680908, 0.932774, 8.145569], [1.918287, 2.651604, 7.283578], [5.730183, 0.115058, 6.621576], [7.683976, 1.778656, 5.521841], [3.825509, 7.787645, 15.556421], [3.828711, 5.240022, 16.211057], [1.904665, 6.952988, 17.121739], [1.904112, 4.39852, 18.023854], [3.827841, 6.091004, 18.79757], [7.667143, 3.514035, 19.697243], [7.701722, 6.015254, 0.901024], [1.954423, 7.697465, 1.654635], [1.919027, 5.15356, 2.587421], [7.699296, 6.824158, 3.537477], [7.701949, 4.269649, 4.192065], [1.908198, 6.039138, 14.354138], [3.834475, 7.770574, 13.16047], [7.677942, 5.235153, 12.478919], [1.912129, 6.938691, 11.626171], [1.910537, 4.386768, 10.703155], [7.679456, 6.090909, 9.889643], [1.913735, 7.794051, 9.068242], [1.915549, 5.238725, 8.133967], [3.836461, 6.937457, 7.297207], [7.679397, 4.444649, 6.589868], [1.942772, 6.089121, 5.443633], [7.70148, 8.720142, 4.323489]]}, "relaxed_by_dft_angstrom": {"symbols": ["Ir", "Ir", "Ir", "Ir", "Ir", "Ir", "Ir", "Ir", "Ir", "Ir", "Ir", "Ir", "Ir", "Ir", "Ir", "Ir", "Ir", "Ir", "Ir", "Ir", "Ir", "Ir", "Ir", "Ir", "Ir", "Ir", "Ir", "Ir", "Ir", "Ir", "Ir", "Ir", "Ir", "Ir", "Ir", "Ir", "Ir", "Ir", "Ir", "Ir", "Ir", "Ir", "Ir", "Ir", "Ir", "Ir", "Ir", "Ir", "Ir", "Ir", "Ir", "Ir", "Ir", "Ir", "Ir", "Ir", "Ir", "Ir", "Ir", "Ir", "Ir", "Ir", "Ir", "Ir", "Ir", "Ir", "Ir", "Ir", "Ir", "Ir", "Ir", "Ir", "Ir", "Ir", "Ir", "Ir", "Ir", "Ir", "Ir", "Ir", "Ir", "Ir", "Ir", "Ir", "Ir", "Ir", "Ir", "Ir", "C"], "cell": [[7.6886, 0.0, 0.0], [0.0, 8.596116, 0.0], [1.890114, -0.787977, 19.69206]], "positions": [[5.746621, 3.480283, 15.558529], [5.74781, 0.940723, 16.212771], [3.822384, 2.658787, 17.127151], [3.828007, 0.099201, 18.015389], [5.746704, 1.789613, 18.80005], [9.589831, -0.809792, 19.668387], [1.935712, 1.715657, 0.876161], [3.854872, 3.412043, 1.683072], [3.853846, 0.872253, 2.53597], [1.954149, 2.606961, 3.478881], [2.033435, 0.01691, 4.196239], [3.831052, 1.737439, 14.356726], [5.757714, 3.479713, 13.162149], [1.912088, 0.94438, 12.477345], [3.835307, 2.647192, 11.617896], [3.837163, 0.095899, 10.710158], [1.912244, 1.798997, 9.884657], [3.837694, 3.504419, 9.049935], [3.838639, 0.948154, 8.163148], [5.757896, 2.650284, 7.28438], [1.945249, 0.111001, 6.624522], [3.846467, 1.786218, 5.367732], [7.666725, 7.776877, 15.557579], [7.667892, 5.234357, 16.210967], [5.746976, 6.949743, 17.125044], [5.746853, 4.393449, 18.022764], [7.667115, 6.086009, 18.798889], [3.82423, 3.512471, 19.69689], [3.855498, 5.998044, 0.90062], [5.761415, 7.696166, 1.659593], [5.790118, 5.15482, 2.583322], [3.853581, 6.847592, 3.488628], [3.85531, 4.321287, 4.174199], [5.751317, 6.036567, 14.361737], [7.681848, 7.779795, 13.163174], [3.836187, 5.238264, 12.480186], [5.758111, 6.940981, 11.626168], [5.761892, 4.390254, 10.702171], [3.837423, 6.094897, 9.889957], [5.761831, 7.795636, 9.066404], [5.76148, 5.240349, 8.131243], [7.68355, 6.955697, 7.302127], [3.838162, 4.410479, 6.585789], [5.735945, 6.102073, 5.461541], [1.902639, 3.478875, 15.557836], [1.903763, 0.938349, 16.211517], [7.671791, 2.658544, 17.12635], [7.66465, 0.098721, 18.01449], [1.901725, 1.790931, 18.790352], [5.74591, -0.789481, 19.691848], [5.775024, 1.715819, 0.876815], [7.699344, 3.410501, 1.683302], [7.699013, 0.904167, 2.465032], [5.752695, 2.607077, 3.479678], [5.675537, 0.017762, 4.196162], [7.674297, 1.740587, 14.357553], [1.915448, 3.48296, 13.163055], [5.758776, 0.943343, 12.477505], [7.680878, 2.649482, 11.620294], [7.681248, 0.098898, 10.709326], [5.762033, 1.798782, 9.884932], [7.682001, 3.500199, 9.044777], [7.682595, 0.934065, 8.135573], [1.921019, 2.650117, 7.284647], [5.730763, 0.110456, 6.624303], [7.687643, 1.766771, 5.504964], [3.826332, 7.778769, 15.558457], [3.82781, 5.23431, 16.21034], [1.902864, 6.948071, 17.119812], [1.901998, 4.393344, 18.021166], [3.825782, 6.085713, 18.798895], [7.667375, 3.512165, 19.69698], [7.699502, 6.014023, 0.903422], [1.949037, 7.696328, 1.659421], [1.918061, 5.155571, 2.58274], [7.69682, 6.824121, 3.538092], [7.700463, 4.266176, 4.193587], [1.909161, 6.037506, 14.35401], [3.835804, 7.777075, 13.161695], [7.678987, 5.240653, 12.478536], [1.913721, 6.941218, 11.624883], [1.912127, 4.391058, 10.701495], [7.681332, 6.093924, 9.891865], [1.913696, 7.795399, 9.065668], [1.916142, 5.240411, 8.131301], [3.839165, 6.936879, 7.302087], [7.682123, 4.442766, 6.587709], [1.950161, 6.099541, 5.460801], [7.69896, 8.727598, 4.296268]]}}, {"cell": "clean Σ9(221) tilt boundary", "k_mesh": [4, 4, 2], "energy_eV": -1147066.0286513057, "stress_GPa": [[1.8334, -0.0, -0.0], [-0.0, 0.2645, -0.0], [-0.0, -0.0, -0.5815]], "total_site_moment_bohr_magnetons": 0.0, "start_made_by": "relaxation in the learned potential PET-OMat", "start_angstrom": {"symbols": ["Ir", "Ir", "Ir", "Ir", "Ir", "Ir", "Ir", "Ir", "Ir", "Ir", "Ir", "Ir", "Ir", "Ir", "Ir", "Ir", "Ir", "Ir", "Ir", "Ir", "Ir", "Ir", "Ir", "Ir", "Ir", "Ir", "Ir", "Ir", "Ir", "Ir", "Ir", "Ir", "Ir", "Ir", "Ir", "Ir", "Ir", "Ir", "Ir", "Ir", "Ir", "Ir", "Ir", "Ir", "Ir", "Ir", "Ir", "Ir", "Ir", "Ir", "Ir", "Ir", "Ir", "Ir", "Ir", "Ir", "Ir", "Ir", "Ir", "Ir", "Ir", "Ir", "Ir", "Ir", "Ir", "Ir", "Ir", "Ir", "Ir", "Ir", "Ir", "Ir", "Ir", "Ir", "Ir", "Ir", "Ir", "Ir", "Ir", "Ir", "Ir", "Ir", "Ir", "Ir", "Ir", "Ir", "Ir", "Ir", "Ir", "Ir", "Ir", "Ir", "Ir", "Ir", "Ir", "Ir"], "cell": [[8.154992, 0.0, -0.0], [-0.0, 8.154992, -0.0], [0.0, 0.0, 21.099792]], "positions": [[0.678684, 7.547526, 16.382604], [2.037849, 1.568102, 17.001145], [0.678684, 3.905621, 17.550378], [2.037849, 6.122814, 18.220064], [0.678684, 0.233562, 18.90288], [2.037849, 2.520916, 19.515899], [0.678684, 4.768518, 20.141892], [2.037849, 7.015633, 20.797578], [0.678684, 1.164961, 0.329285], [2.037849, 3.412075, 0.98497], [0.678684, 5.659678, 1.610963], [2.037849, 7.947032, 2.223982], [0.678684, 2.05778, 2.906798], [2.037849, 4.274973, 3.576485], [0.678684, 6.612492, 4.125717], [2.037849, 0.633068, 4.744258], [2.037849, 3.47003, 15.294155], [0.678684, 5.645598, 14.675613], [2.037849, 7.983117, 14.126381], [0.678684, 2.045318, 13.456694], [2.037849, 4.311058, 12.773879], [0.678684, 6.598411, 12.160859], [2.037849, 0.691023, 11.534866], [0.678684, 2.938137, 10.879181], [2.037849, 5.242457, 10.247682], [0.678684, 7.489571, 9.591996], [2.037849, 1.582182, 8.966003], [0.678684, 3.869536, 8.352984], [2.037849, 6.135276, 7.670168], [0.678684, 0.197477, 7.000481], [2.037849, 2.534996, 6.451249], [0.678684, 4.710563, 5.832708], [3.397014, 7.547526, 16.382604], [4.75618, 1.568102, 17.001145], [3.397014, 3.905621, 17.550378], [4.75618, 6.122814, 18.220064], [3.397014, 0.233562, 18.90288], [4.75618, 2.520916, 19.515899], [3.397014, 4.768518, 20.141892], [4.75618, 7.015633, 20.797578], [3.397014, 1.164961, 0.329285], [4.75618, 3.412075, 0.98497], [3.397014, 5.659678, 1.610963], [4.75618, 7.947032, 2.223982], [3.397014, 2.05778, 2.906798], [4.75618, 4.274973, 3.576485], [3.397014, 6.612492, 4.125717], [4.75618, 0.633068, 4.744258], [4.75618, 3.47003, 15.294155], [3.397014, 5.645598, 14.675613], [4.75618, 7.983117, 14.126381], [3.397014, 2.045318, 13.456694], [4.75618, 4.311058, 12.773879], [3.397014, 6.598411, 12.160859], [4.75618, 0.691023, 11.534866], [3.397014, 2.938137, 10.879181], [4.75618, 5.242457, 10.247682], [3.397014, 7.489571, 9.591996], [4.75618, 1.582182, 8.966003], [3.397014, 3.869536, 8.352984], [4.75618, 6.135276, 7.670168], [3.397014, 0.197477, 7.000481], [4.75618, 2.534996, 6.451249], [3.397014, 4.710563, 5.832708], [6.115345, 7.547526, 16.382604], [7.47451, 1.568102, 17.001145], [6.115345, 3.905621, 17.550378], [7.47451, 6.122814, 18.220064], [6.115345, 0.233562, 18.90288], [7.47451, 2.520916, 19.515899], [6.115345, 4.768518, 20.141892], [7.47451, 7.015633, 20.797578], [6.115345, 1.164961, 0.329285], [7.47451, 3.412075, 0.98497], [6.115345, 5.659678, 1.610963], [7.47451, 7.947032, 2.223982], [6.115345, 2.05778, 2.906798], [7.47451, 4.274973, 3.576485], [6.115345, 6.612492, 4.125717], [7.47451, 0.633068, 4.744258], [7.47451, 3.47003, 15.294155], [6.115345, 5.645598, 14.675613], [7.47451, 7.983117, 14.126381], [6.115345, 2.045318, 13.456694], [7.47451, 4.311058, 12.773879], [6.115345, 6.598411, 12.160859], [7.47451, 0.691023, 11.534866], [6.115345, 2.938137, 10.879181], [7.47451, 5.242457, 10.247682], [6.115345, 7.489571, 9.591996], [7.47451, 1.582182, 8.966003], [6.115345, 3.869536, 8.352984], [7.47451, 6.135276, 7.670168], [6.115345, 0.197477, 7.000481], [7.47451, 2.534996, 6.451249], [6.115345, 4.710563, 5.832708]]}, "relaxed_by_dft_angstrom": {"symbols": ["Ir", "Ir", "Ir", "Ir", "Ir", "Ir", "Ir", "Ir", "Ir", "Ir", "Ir", "Ir", "Ir", "Ir", "Ir", "Ir", "Ir", "Ir", "Ir", "Ir", "Ir", "Ir", "Ir", "Ir", "Ir", "Ir", "Ir", "Ir", "Ir", "Ir", "Ir", "Ir", "Ir", "Ir", "Ir", "Ir", "Ir", "Ir", "Ir", "Ir", "Ir", "Ir", "Ir", "Ir", "Ir", "Ir", "Ir", "Ir", "Ir", "Ir", "Ir", "Ir", "Ir", "Ir", "Ir", "Ir", "Ir", "Ir", "Ir", "Ir", "Ir", "Ir", "Ir", "Ir", "Ir", "Ir", "Ir", "Ir", "Ir", "Ir", "Ir", "Ir", "Ir", "Ir", "Ir", "Ir", "Ir", "Ir", "Ir", "Ir", "Ir", "Ir", "Ir", "Ir", "Ir", "Ir", "Ir", "Ir", "Ir", "Ir", "Ir", "Ir", "Ir", "Ir", "Ir", "Ir"], "cell": [[8.154992, 0.0, 0.0], [0.0, 8.154992, 0.0], [0.0, 0.0, 21.099792]], "positions": [[0.678684, 7.545888, 16.38492], [2.037849, 1.570684, 17.001406], [0.678684, 3.912919, 17.555837], [2.037849, 6.133328, 18.237597], [0.678684, 0.245421, 18.905398], [2.037849, 2.519576, 19.513213], [0.678684, 4.77002, 20.144828], [2.037849, 7.016906, 20.796733], [0.678684, 1.163688, 0.330129], [2.037849, 3.410573, 0.982035], [0.678684, 5.661018, 1.613649], [2.037849, 7.935173, 2.221464], [0.678684, 2.047265, 2.889265], [2.037849, 4.267675, 3.571025], [0.678684, 6.609909, 4.125457], [2.037849, 0.634706, 4.741943], [2.037849, 3.468392, 15.291839], [0.678684, 5.64818, 14.675353], [2.037849, 7.990415, 14.120921], [0.678684, 2.055832, 13.439161], [2.037849, 4.322917, 12.77136], [0.678684, 6.597072, 12.163545], [2.037849, 0.692524, 11.531931], [0.678684, 2.93941, 10.880025], [2.037849, 5.241184, 10.246837], [0.678684, 7.488069, 9.594932], [2.037849, 1.583522, 8.963317], [0.678684, 3.857677, 8.355502], [2.037849, 6.124761, 7.687701], [0.678684, 0.190179, 7.005941], [2.037849, 2.532413, 6.45151], [0.678684, 4.712202, 5.835024], [3.397014, 7.545888, 16.38492], [4.75618, 1.570684, 17.001406], [3.397014, 3.912919, 17.555837], [4.75618, 6.133328, 18.237597], [3.397014, 0.245421, 18.905398], [4.75618, 2.519576, 19.513213], [3.397014, 4.77002, 20.144828], [4.75618, 7.016906, 20.796733], [3.397014, 1.163688, 0.330129], [4.75618, 3.410573, 0.982035], [3.397014, 5.661018, 1.613649], [4.75618, 7.935173, 2.221464], [3.397014, 2.047265, 2.889265], [4.75618, 4.267675, 3.571025], [3.397014, 6.609909, 4.125457], [4.75618, 0.634706, 4.741943], [4.75618, 3.468392, 15.291839], [3.397014, 5.64818, 14.675353], [4.75618, 7.990415, 14.120921], [3.397014, 2.055832, 13.439161], [4.75618, 4.322917, 12.77136], [3.397014, 6.597072, 12.163545], [4.75618, 0.692524, 11.531931], [3.397014, 2.93941, 10.880025], [4.75618, 5.241184, 10.246837], [3.397014, 7.488069, 9.594932], [4.75618, 1.583522, 8.963317], [3.397014, 3.857677, 8.355502], [4.75618, 6.124761, 7.687701], [3.397014, 0.190179, 7.005941], [4.75618, 2.532413, 6.45151], [3.397014, 4.712202, 5.835024], [6.115345, 7.545888, 16.38492], [7.47451, 1.570684, 17.001406], [6.115345, 3.912919, 17.555837], [7.47451, 6.133328, 18.237597], [6.115345, 0.245421, 18.905398], [7.47451, 2.519576, 19.513213], [6.115345, 4.77002, 20.144828], [7.47451, 7.016906, 20.796733], [6.115345, 1.163688, 0.330129], [7.47451, 3.410573, 0.982035], [6.115345, 5.661018, 1.613649], [7.47451, 7.935173, 2.221464], [6.115345, 2.047265, 2.889265], [7.47451, 4.267675, 3.571025], [6.115345, 6.609909, 4.125457], [7.47451, 0.634706, 4.741943], [7.47451, 3.468392, 15.291839], [6.115345, 5.64818, 14.675353], [7.47451, 7.990415, 14.120921], [6.115345, 2.055832, 13.439161], [7.47451, 4.322917, 12.77136], [6.115345, 6.597072, 12.163545], [7.47451, 0.692524, 11.531931], [6.115345, 2.93941, 10.880025], [7.47451, 5.241184, 10.246837], [6.115345, 7.488069, 9.594932], [7.47451, 1.583522, 8.963317], [6.115345, 3.857677, 8.355502], [7.47451, 6.124761, 7.687701], [6.115345, 0.190179, 7.005941], [7.47451, 2.532413, 6.45151], [6.115345, 4.712202, 5.835024]]}}, {"cell": "Σ9(221) tilt boundary with one C", "site": "interstitial, with like sites only 2.72 Å apart, 5 neighbours at 2.01–2.07 Å and the next at 3.06", "energy_from_the_grain_eV": -1.714, "k_mesh": [4, 4, 2], "energy_eV": -1147316.7083633824, "stress_GPa": [[0.6617, -0.0, -0.0], [-0.0, -1.2534, 0.2078], [-0.0, 0.2078, -2.1687]], "total_site_moment_bohr_magnetons": 0.0, "start_made_by": "relaxation in the learned potential PET-OMat", "start_angstrom": {"symbols": ["Ir", "Ir", "Ir", "Ir", "Ir", "Ir", "Ir", "Ir", "Ir", "Ir", "Ir", "Ir", "Ir", "Ir", "Ir", "Ir", "Ir", "Ir", "Ir", "Ir", "Ir", "Ir", "Ir", "Ir", "Ir", "Ir", "Ir", "Ir", "Ir", "Ir", "Ir", "Ir", "Ir", "Ir", "Ir", "Ir", "Ir", "Ir", "Ir", "Ir", "Ir", "Ir", "Ir", "Ir", "Ir", "Ir", "Ir", "Ir", "Ir", "Ir", "Ir", "Ir", "Ir", "Ir", "Ir", "Ir", "Ir", "Ir", "Ir", "Ir", "Ir", "Ir", "Ir", "Ir", "Ir", "Ir", "Ir", "Ir", "Ir", "Ir", "Ir", "Ir", "Ir", "Ir", "Ir", "Ir", "Ir", "Ir", "Ir", "Ir", "Ir", "Ir", "Ir", "Ir", "Ir", "Ir", "Ir", "Ir", "Ir", "Ir", "Ir", "Ir", "Ir", "Ir", "Ir", "Ir", "C"], "cell": [[8.154992, 0.0, 0.0], [0.0, 8.154992, 0.0], [0.0, 0.0, 21.099792]], "positions": [[0.675854, 7.557725, 16.388785], [2.034743, 1.579111, 16.999851], [0.675854, 3.926955, 17.555923], [2.035857, 6.149827, 18.235521], [0.675854, 0.261601, 18.903757], [2.035797, 2.533037, 19.507604], [0.675854, 4.781333, 20.127167], [2.035019, 7.034565, 20.789674], [0.675854, 1.179416, 0.328319], [2.035444, 3.431982, 0.968899], [0.675854, 5.68314, 1.594432], [2.02835, 7.943821, 2.218226], [0.675854, 2.068136, 2.87493], [2.045994, 4.299162, 3.528581], [0.675854, 6.647898, 4.180301], [2.063053, 0.702711, 4.720426], [2.035497, 3.469328, 15.296901], [0.675854, 5.65017, 14.692828], [2.035662, 7.988942, 14.131115], [0.675854, 2.050023, 13.44944], [2.03532, 4.316529, 12.792468], [0.675854, 6.590403, 12.180719], [2.039227, 0.684137, 11.545427], [0.675854, 2.934947, 10.89939], [2.029904, 5.229452, 10.276069], [0.675854, 7.481641, 9.646857], [2.042202, 1.57342, 8.993082], [0.675854, 3.824237, 8.397761], [2.083863, 6.102272, 7.693677], [0.675854, 0.247173, 7.027012], [2.052984, 2.510505, 6.498085], [0.675854, 4.57148, 5.764551], [3.39494, 7.558151, 16.387306], [4.75335, 1.581139, 17.001162], [3.394581, 3.92699, 17.554347], [4.75335, 6.147877, 18.235305], [3.393773, 0.261748, 18.900866], [4.75335, 2.534309, 19.510609], [3.393935, 4.787209, 20.136711], [4.75335, 7.036575, 20.785628], [3.393562, 1.177427, 0.324626], [4.75335, 3.425816, 0.971752], [3.393556, 5.684559, 1.601231], [4.75335, 7.954746, 2.211281], [3.392354, 2.071357, 2.877682], [4.75335, 4.299932, 3.535215], [3.402738, 6.62848, 4.12499], [4.75335, 0.664789, 4.727303], [4.75335, 3.471564, 15.298241], [3.394453, 5.649824, 14.689864], [4.75335, 7.988971, 14.12865], [3.394899, 2.050346, 13.450166], [4.75335, 4.32076, 12.787456], [3.395772, 6.592672, 12.178002], [4.75335, 0.678734, 11.537442], [3.399909, 2.937408, 10.901742], [4.75335, 5.233647, 10.268491], [3.386916, 7.472041, 9.598572], [4.75335, 1.579611, 8.990291], [3.389702, 3.859125, 8.373379], [4.75335, 6.108089, 7.682228], [3.421565, 0.189401, 7.001876], [4.75335, 2.50776, 6.490591], [3.416017, 4.676039, 5.812944], [6.111759, 7.558151, 16.387306], [7.471957, 1.579111, 16.999851], [6.112119, 3.92699, 17.554347], [7.470843, 6.149827, 18.235521], [6.112926, 0.261748, 18.900866], [7.470903, 2.533037, 19.507604], [6.112765, 4.787209, 20.136711], [7.471681, 7.034565, 20.789674], [6.113138, 1.177427, 0.324626], [7.471255, 3.431982, 0.968899], [6.113144, 5.684559, 1.601231], [7.478349, 7.943821, 2.218226], [6.114346, 2.071357, 2.877682], [7.460706, 4.299162, 3.528581], [6.103961, 6.62848, 4.12499], [7.443647, 0.702711, 4.720426], [7.471203, 3.469328, 15.296901], [6.112247, 5.649824, 14.689864], [7.471038, 7.988942, 14.131115], [6.111801, 2.050346, 13.450166], [7.471379, 4.316529, 12.792468], [6.110927, 6.592672, 12.178002], [7.467472, 0.684137, 11.545427], [6.106791, 2.937408, 10.901742], [7.476796, 5.229452, 10.276069], [6.119784, 7.472041, 9.598572], [7.464498, 1.57342, 8.993082], [6.116997, 3.859125, 8.373379], [7.422837, 6.102272, 7.693677], [6.085134, 0.189401, 7.001876], [7.453716, 2.510505, 6.498085], [6.090683, 4.676039, 5.812944], [0.675854, 6.554113, 6.228806]]}, "relaxed_by_dft_angstrom": {"symbols": ["Ir", "Ir", "Ir", "Ir", "Ir", "Ir", "Ir", "Ir", "Ir", "Ir", "Ir", "Ir", "Ir", "Ir", "Ir", "Ir", "Ir", "Ir", "Ir", "Ir", "Ir", "Ir", "Ir", "Ir", "Ir", "Ir", "Ir", "Ir", "Ir", "Ir", "Ir", "Ir", "Ir", "Ir", "Ir", "Ir", "Ir", "Ir", "Ir", "Ir", "Ir", "Ir", "Ir", "Ir", "Ir", "Ir", "Ir", "Ir", "Ir", "Ir", "Ir", "Ir", "Ir", "Ir", "Ir", "Ir", "Ir", "Ir", "Ir", "Ir", "Ir", "Ir", "Ir", "Ir", "Ir", "Ir", "Ir", "Ir", "Ir", "Ir", "Ir", "Ir", "Ir", "Ir", "Ir", "Ir", "Ir", "Ir", "Ir", "Ir", "Ir", "Ir", "Ir", "Ir", "Ir", "Ir", "Ir", "Ir", "Ir", "Ir", "Ir", "Ir", "Ir", "Ir", "Ir", "Ir", "C"], "cell": [[8.154992, 0.0, 0.0], [0.0, 8.154992, 0.0], [0.0, 0.0, 21.099792]], "positions": [[0.675854, 7.559988, 16.388863], [2.033971, 1.57931, 17.001748], [0.675854, 3.929474, 17.551092], [2.036763, 6.148249, 18.232199], [0.675854, 0.258789, 18.905271], [2.03611, 2.532638, 19.506808], [0.675854, 4.77535, 20.12276], [2.033393, 7.031401, 20.789084], [0.675854, 1.180188, 0.326731], [2.036389, 3.429396, 0.970277], [0.675854, 5.676978, 1.59059], [2.030316, 7.952964, 2.218813], [0.675854, 2.061764, 2.881838], [2.042348, 4.300942, 3.527811], [0.675854, 6.642548, 4.17937], [2.06293, 0.691675, 4.72569], [2.036812, 3.468117, 15.297187], [0.675854, 5.648928, 14.696176], [2.035367, 7.985544, 14.129541], [0.675854, 2.04514, 13.452904], [2.034732, 4.316305, 12.795885], [0.675854, 6.589573, 12.179856], [2.038804, 0.685871, 11.546858], [0.675854, 2.937598, 10.902745], [2.031035, 5.231563, 10.275202], [0.675854, 7.481743, 9.647493], [2.043399, 1.575735, 9.001736], [0.675854, 3.824043, 8.397745], [2.083527, 6.113507, 7.677463], [0.675854, 0.25027, 7.027132], [2.05399, 2.509148, 6.500044], [0.675854, 4.577731, 5.776702], [3.394081, 7.560981, 16.387223], [4.75335, 1.581186, 17.002935], [3.395963, 3.928867, 17.549023], [4.75335, 6.145965, 18.233756], [3.393186, 0.259016, 18.901086], [4.75335, 2.533722, 19.509784], [3.393246, 4.785259, 20.135692], [4.75335, 7.03365, 20.783743], [3.393637, 1.177071, 0.320562], [4.75335, 3.423706, 0.975324], [3.391808, 5.683969, 1.597852], [4.75335, 7.958544, 2.206818], [3.389347, 2.06854, 2.881126], [4.75335, 4.296842, 3.532097], [3.405394, 6.620807, 4.110404], [4.75335, 0.650274, 4.731502], [4.75335, 3.469321, 15.296099], [3.394616, 5.649814, 14.690732], [4.75335, 7.986114, 14.130194], [3.396861, 2.047895, 13.45473], [4.75335, 4.32032, 12.787706], [3.396388, 6.593567, 12.177454], [4.75335, 0.68082, 11.541654], [3.397139, 2.941529, 10.903048], [4.75335, 5.234828, 10.268047], [3.386574, 7.470398, 9.598118], [4.75335, 1.588569, 9.000479], [3.386393, 3.867627, 8.370495], [4.75335, 6.111751, 7.683082], [3.425183, 0.202041, 7.013061], [4.75335, 2.504733, 6.490495], [3.418988, 4.67318, 5.812154], [6.112619, 7.560981, 16.387223], [7.472729, 1.57931, 17.001748], [6.110737, 3.928867, 17.549023], [7.469937, 6.148249, 18.232199], [6.113514, 0.259016, 18.901086], [7.470589, 2.532638, 19.506808], [6.113454, 4.785259, 20.135692], [7.473306, 7.031401, 20.789084], [6.113063, 1.177071, 0.320562], [7.470311, 3.429396, 0.970277], [6.114892, 5.683969, 1.597852], [7.476384, 7.952964, 2.218813], [6.117353, 2.06854, 2.881126], [7.464352, 4.300942, 3.527811], [6.101306, 6.620807, 4.110404], [7.44377, 0.691675, 4.72569], [7.469888, 3.468117, 15.297187], [6.112084, 5.649814, 14.690732], [7.471332, 7.985544, 14.129541], [6.109838, 2.047895, 13.45473], [7.471968, 4.316305, 12.795885], [6.110312, 6.593567, 12.177454], [7.467895, 0.685871, 11.546858], [6.109561, 2.941529, 10.903048], [7.475665, 5.231563, 10.275202], [6.120126, 7.470398, 9.598118], [7.4633, 1.575735, 9.001736], [6.120306, 3.867627, 8.370495], [7.423173, 6.113507, 7.677463], [6.081517, 0.202041, 7.013061], [7.45271, 2.509148, 6.500044], [6.087712, 4.67318, 5.812154], [0.675854, 6.561566, 6.223243]]}}, {"cell": "Σ9(221) tilt boundary with one C", "site": "interstitial, with like sites only 2.72 Å apart, 8 neighbours at 2.04–2.70 Å and the next at 3.36", "energy_from_the_grain_eV": -1.232, "k_mesh": [4, 4, 2], "energy_eV": -1147316.2350756102, "stress_GPa": [[0.8307, -0.0, -0.0], [-0.0, -1.1951, -0.1761], [-0.0, -0.1761, -1.7856]], "total_site_moment_bohr_magnetons": 0.0, "start_made_by": "relaxation in the learned potential PET-OMat", "start_angstrom": {"symbols": ["Ir", "Ir", "Ir", "Ir", "Ir", "Ir", "Ir", "Ir", "Ir", "Ir", "Ir", "Ir", "Ir", "Ir", "Ir", "Ir", "Ir", "Ir", "Ir", "Ir", "Ir", "Ir", "Ir", "Ir", "Ir", "Ir", "Ir", "Ir", "Ir", "Ir", "Ir", "Ir", "Ir", "Ir", "Ir", "Ir", "Ir", "Ir", "Ir", "Ir", "Ir", "Ir", "Ir", "Ir", "Ir", "Ir", "Ir", "Ir", "Ir", "Ir", "Ir", "Ir", "Ir", "Ir", "Ir", "Ir", "Ir", "Ir", "Ir", "Ir", "Ir", "Ir", "Ir", "Ir", "Ir", "Ir", "Ir", "Ir", "Ir", "Ir", "Ir", "Ir", "Ir", "Ir", "Ir", "Ir", "Ir", "Ir", "Ir", "Ir", "Ir", "Ir", "Ir", "Ir", "Ir", "Ir", "Ir", "Ir", "Ir", "Ir", "Ir", "Ir", "Ir", "Ir", "Ir", "Ir", "C"], "cell": [[8.154992, 0.0, 0.0], [0.0, 8.154992, 0.0], [0.0, 0.0, 21.099792]], "positions": [[0.679158, 7.550488, 16.390944], [2.038042, 1.574352, 16.999984], [0.679158, 3.920363, 17.552936], [2.038043, 6.138373, 18.239019], [0.679158, 0.249942, 18.904266], [2.039148, 2.522246, 19.511954], [0.679158, 4.773906, 20.141209], [2.037716, 7.023496, 20.793273], [0.679158, 1.171485, 0.320252], [2.037844, 3.413772, 0.976625], [0.679158, 5.666552, 1.60015], [2.044036, 7.937027, 2.220239], [0.679158, 2.056497, 2.886489], [2.038757, 4.28012, 3.543955], [0.679158, 6.611737, 4.121858], [2.015117, 0.651876, 4.745061], [2.03778, 3.47172, 15.297138], [0.679158, 5.651685, 14.689722], [2.038375, 7.996212, 14.133549], [0.679158, 2.055394, 13.441191], [2.039623, 4.33024, 12.787337], [0.679158, 6.603122, 12.181585], [2.040726, 0.68961, 11.539272], [0.679158, 2.946276, 10.901645], [2.040539, 5.247186, 10.2663], [0.679158, 7.48983, 9.601475], [2.038815, 1.595372, 8.993173], [0.679158, 3.869209, 8.375752], [2.01867, 6.11282, 7.701628], [0.679158, 0.194816, 7.023181], [2.030427, 2.518017, 6.48885], [0.679158, 4.698026, 5.828213], [3.397596, 7.551285, 16.391138], [4.756654, 1.57472, 17.00005], [3.396682, 3.915694, 17.56012], [4.756654, 6.14022, 18.239221], [3.397032, 0.251928, 18.903831], [4.756654, 2.523355, 19.511579], [3.397275, 4.771329, 20.137721], [4.756654, 7.02045, 20.792404], [3.393922, 1.167115, 0.331142], [4.756654, 3.414552, 0.981496], [3.401734, 5.665005, 1.596784], [4.756654, 7.946518, 2.180051], [3.394112, 2.041883, 2.893095], [4.756654, 4.254443, 3.563044], [3.372224, 6.584476, 4.142764], [4.756654, 0.692954, 4.76141], [4.756654, 3.473872, 15.296838], [3.396482, 5.654091, 14.690138], [4.756654, 7.993929, 14.1305], [3.396934, 2.055709, 13.450831], [4.756654, 4.323495, 12.796579], [3.399356, 6.601664, 12.173924], [4.756654, 0.692994, 11.541325], [3.396575, 2.94977, 10.899455], [4.756654, 5.245308, 10.264832], [3.403133, 7.473651, 9.599813], [4.756654, 1.595237, 8.998335], [3.401595, 3.876852, 8.380991], [4.756654, 6.157292, 7.545279], [3.356963, 0.253401, 7.066139], [4.756654, 2.546221, 6.49698], [3.353737, 4.636592, 5.826743], [6.115712, 7.551285, 16.391138], [7.475265, 1.574352, 16.999984], [6.116626, 3.915694, 17.56012], [7.475264, 6.138373, 18.239019], [6.116275, 0.251928, 18.903831], [7.47416, 2.522246, 19.511954], [6.116032, 4.771329, 20.137721], [7.475591, 7.023496, 20.793273], [6.119385, 1.167115, 0.331142], [7.475463, 3.413772, 0.976625], [6.111573, 5.665005, 1.596784], [7.469272, 7.937027, 2.220239], [6.119195, 2.041883, 2.893095], [7.47455, 4.28012, 3.543955], [6.141083, 6.584476, 4.142764], [7.498191, 0.651876, 4.745061], [7.475527, 3.47172, 15.297138], [6.116825, 5.654091, 14.690138], [7.474932, 7.996212, 14.133549], [6.116373, 2.055709, 13.450831], [7.473685, 4.33024, 12.787337], [6.113951, 6.601664, 12.173924], [7.472581, 0.68961, 11.539272], [6.116732, 2.94977, 10.899455], [7.472768, 5.247186, 10.2663], [6.110174, 7.473651, 9.599813], [7.474493, 1.595372, 8.993173], [6.111712, 3.876852, 8.380991], [7.494637, 6.11282, 7.701628], [6.156344, 0.253401, 7.066139], [7.48288, 2.518017, 6.48885], [6.15957, 4.636592, 5.826743], [4.756654, 6.948298, 5.635882]]}, "relaxed_by_dft_angstrom": {"symbols": ["Ir", "Ir", "Ir", "Ir", "Ir", "Ir", "Ir", "Ir", "Ir", "Ir", "Ir", "Ir", "Ir", "Ir", "Ir", "Ir", "Ir", "Ir", "Ir", "Ir", "Ir", "Ir", "Ir", "Ir", "Ir", "Ir", "Ir", "Ir", "Ir", "Ir", "Ir", "Ir", "Ir", "Ir", "Ir", "Ir", "Ir", "Ir", "Ir", "Ir", "Ir", "Ir", "Ir", "Ir", "Ir", "Ir", "Ir", "Ir", "Ir", "Ir", "Ir", "Ir", "Ir", "Ir", "Ir", "Ir", "Ir", "Ir", "Ir", "Ir", "Ir", "Ir", "Ir", "Ir", "Ir", "Ir", "Ir", "Ir", "Ir", "Ir", "Ir", "Ir", "Ir", "Ir", "Ir", "Ir", "Ir", "Ir", "Ir", "Ir", "Ir", "Ir", "Ir", "Ir", "Ir", "Ir", "Ir", "Ir", "Ir", "Ir", "Ir", "Ir", "Ir", "Ir", "Ir", "Ir", "C"], "cell": [[8.154992, 0.0, 0.0], [0.0, 8.154992, 0.0], [0.0, 0.0, 21.099792]], "positions": [[0.679158, 7.552455, 16.390351], [2.038861, 1.574723, 17.001253], [0.679158, 3.922662, 17.551059], [2.037458, 6.136351, 18.239449], [0.679158, 0.246347, 18.903151], [2.0388, 2.521876, 19.509685], [0.679158, 4.77172, 20.142727], [2.03795, 7.020476, 20.790669], [0.679158, 1.165448, 0.31899], [2.036514, 3.406746, 0.980333], [0.679158, 5.666758, 1.597545], [2.051273, 7.935796, 2.220505], [0.679158, 2.054028, 2.886828], [2.041539, 4.278343, 3.542399], [0.679158, 6.61297, 4.110735], [2.016787, 0.642249, 4.746653], [2.034635, 3.471965, 15.296518], [0.679158, 5.652475, 14.690547], [2.039469, 7.994419, 14.133844], [0.679158, 2.053217, 13.445709], [2.042269, 4.33344, 12.789976], [0.679158, 6.60431, 12.178919], [2.040745, 0.694037, 11.543596], [0.679158, 2.954702, 10.907311], [2.041908, 5.250177, 10.264275], [0.679158, 7.493627, 9.60299], [2.03654, 1.602268, 9.002605], [0.679158, 3.872327, 8.377885], [2.016933, 6.12323, 7.698556], [0.679158, 0.195327, 7.023529], [2.027927, 2.51876, 6.488254], [0.679158, 4.705994, 5.828221], [3.396781, 7.552407, 16.393033], [4.756654, 1.573131, 17.001982], [3.395248, 3.915797, 17.555297], [4.756654, 6.13752, 18.234013], [3.397726, 0.249394, 18.905254], [4.756654, 2.522889, 19.511263], [3.397686, 4.766659, 20.135223], [4.756654, 7.016612, 20.792192], [3.391633, 1.168656, 0.32731], [4.756654, 3.411422, 0.979479], [3.402344, 5.657954, 1.590477], [4.756654, 7.952283, 2.18316], [3.393834, 2.035277, 2.898779], [4.756654, 4.258952, 3.557372], [3.370096, 6.576591, 4.13695], [4.756654, 0.671365, 4.779102], [4.756654, 3.472216, 15.297352], [3.396624, 5.652917, 14.694609], [4.756654, 7.991187, 14.131129], [3.39731, 2.054846, 13.454707], [4.756654, 4.324665, 12.799745], [3.400071, 6.602964, 12.172185], [4.756654, 0.697136, 11.545485], [3.395793, 2.956187, 10.900894], [4.756654, 5.247597, 10.260981], [3.402053, 7.480848, 9.601507], [4.756654, 1.600821, 9.009508], [3.401981, 3.881862, 8.374562], [4.756654, 6.174144, 7.507576], [3.347496, 0.268793, 7.082838], [4.756654, 2.541885, 6.499298], [3.345074, 4.633326, 5.831757], [6.116527, 7.552407, 16.393033], [7.474447, 1.574723, 17.001253], [6.118059, 3.915797, 17.555297], [7.47585, 6.136351, 18.239449], [6.115582, 0.249394, 18.905254], [7.474508, 2.521876, 19.509685], [6.115622, 4.766659, 20.135223], [7.475357, 7.020476, 20.790669], [6.121675, 1.168656, 0.32731], [7.476793, 3.406746, 0.980333], [6.110963, 5.657954, 1.590477], [7.462034, 7.935796, 2.220505], [6.119474, 2.035277, 2.898779], [7.471769, 4.278343, 3.542399], [6.143211, 6.576591, 4.13695], [7.496521, 0.642249, 4.746653], [7.478673, 3.471965, 15.296518], [6.116683, 5.652917, 14.694609], [7.473838, 7.994419, 14.133844], [6.115997, 2.054846, 13.454707], [7.471039, 4.33344, 12.789976], [6.113236, 6.602964, 12.172185], [7.472563, 0.694037, 11.543596], [6.117515, 2.956187, 10.900894], [7.4714, 5.250177, 10.264275], [6.111254, 7.480848, 9.601507], [7.476768, 1.602268, 9.002605], [6.111327, 3.881862, 8.374562], [7.496375, 6.12323, 7.698556], [6.165812, 0.268793, 7.082838], [7.48538, 2.51876, 6.488254], [6.168234, 4.633326, 5.831757], [4.756654, 6.922097, 5.60661]]}}, {"cell": "clean Σ5(100) twist boundary", "k_mesh": [4, 4, 2], "energy_eV": -1194859.4701847893, "stress_GPa": [[1.1588, 0.0, -0.0], [0.0, 1.1588, -0.0], [-0.0, -0.0, -0.0754]], "total_site_moment_bohr_magnetons": 0.0, "start_made_by": "relaxation in the learned potential PET-OMat", "start_angstrom": {"symbols": ["Ir", "Ir", "Ir", "Ir", "Ir", "Ir", "Ir", "Ir", "Ir", "Ir", "Ir", "Ir", "Ir", "Ir", "Ir", "Ir", "Ir", "Ir", "Ir", "Ir", "Ir", "Ir", "Ir", "Ir", "Ir", "Ir", "Ir", "Ir", "Ir", "Ir", "Ir", "Ir", "Ir", "Ir", "Ir", "Ir", "Ir", "Ir", "Ir", "Ir", "Ir", "Ir", "Ir", "Ir", "Ir", "Ir", "Ir", "Ir", "Ir", "Ir", "Ir", "Ir", "Ir", "Ir", "Ir", "Ir", "Ir", "Ir", "Ir", "Ir", "Ir", "Ir", "Ir", "Ir", "Ir", "Ir", "Ir", "Ir", "Ir", "Ir", "Ir", "Ir", "Ir", "Ir", "Ir", "Ir", "Ir", "Ir", "Ir", "Ir", "Ir", "Ir", "Ir", "Ir", "Ir", "Ir", "Ir", "Ir", "Ir", "Ir", "Ir", "Ir", "Ir", "Ir", "Ir", "Ir", "Ir", "Ir", "Ir", "Ir"], "cell": [[8.154992, -2.718331, 0.0], [2.718331, 8.154992, 0.0], [0.0, 0.0, 19.742347]], "positions": [[7.869283, 2.595822, 15.988412], [2.447901, 2.577723, 15.988412], [2.449311, 5.312743, 15.67118], [10.605713, 5.329432, 15.988412], [7.902661, -0.125328, 15.988412], [9.24627, 3.935602, 17.812352], [3.807344, 3.971553, 17.812352], [6.508831, 1.234114, 17.812352], [1.090146, 1.235247, 17.849702], [9.263113, 1.236379, 17.812352], [10.581943, 5.308382, 0.010557], [7.881611, -0.101558, 0.010557], [7.890333, 2.572052, 0.010557], [2.471671, 2.598773, 0.010557], [2.449311, 5.312743, 0.010557], [1.090146, 1.235247, 1.913758], [9.263113, 1.236379, 1.951109], [9.24627, 3.935602, 1.951109], [3.807344, 3.971553, 1.951109], [6.508831, 1.234114, 1.951109], [2.447901, 2.577723, 3.775049], [2.449311, 5.312743, 4.09228], [5.169051, 2.611102, 3.775049], [7.902661, -0.125328, 3.775049], [7.869283, 2.595822, 3.775049], [8.715669, 2.313693, 13.646222], [2.73003, 3.424109, 13.646222], [10.323584, 4.483046, 13.646222], [7.056275, 0.1568, 13.646222], [1.090146, 1.235247, 13.963454], [2.449311, 5.312743, 11.784931], [4.635667, 3.695446, 11.822282], [6.784939, 2.062438, 11.822282], [8.987006, 0.408056, 11.822282], [8.417947, 4.211709, 11.822282], [7.087378, 0.163186, 9.88173], [1.090146, 1.235247, 9.88173], [8.684567, 2.307308, 9.88173], [2.736415, 3.393007, 9.88173], [10.317198, 4.514148, 9.88173], [8.987006, 0.408056, 7.941179], [2.981285, 1.493379, 7.941179], [2.449311, 5.312743, 7.978529], [4.635667, 3.695446, 7.941179], [6.784939, 2.062438, 7.941179], [2.73003, 3.424109, 6.117239], [10.323584, 4.483046, 6.117239], [7.056275, 0.1568, 6.117239], [1.090146, 1.235247, 5.800007], [8.715669, 2.313693, 6.117239], [2.432621, -0.122508, 15.988412], [7.884562, 5.296053, 15.988412], [5.167641, -0.123918, 15.67118], [5.169051, 2.611102, 15.988412], [5.184331, 5.311333, 15.988412], [3.809609, 1.217271, 17.812352], [6.525674, -1.465108, 17.812352], [3.7905, 6.670776, 17.812352], [6.526807, 3.953578, 17.849702], [6.544783, 6.673041, 17.812352], [5.145281, 2.590051, 0.010557], [5.163281, 5.335103, 0.010557], [2.453672, -0.146278, 0.010557], [7.908332, 5.317104, 0.010557], [5.167641, -0.123918, 0.010557], [6.526807, 3.953578, 1.913758], [6.544783, 6.673041, 1.951109], [3.809609, 1.217271, 1.951109], [6.525674, -1.465108, 1.951109], [3.7905, 6.670776, 1.951109], [7.884562, 5.296053, 3.775049], [5.167641, -0.123918, 4.09228], [10.605713, 5.329432, 3.775049], [5.184331, 5.311333, 3.775049], [2.432621, -0.122508, 3.775049], [3.279008, -0.404637, 13.646222], [8.166691, 6.14244, 13.646222], [4.886923, 1.764716, 13.646222], [4.337945, 5.593462, 13.646222], [6.526807, 3.953578, 13.963454], [5.167641, -0.123918, 11.784931], [7.353997, -1.741215, 11.822282], [4.066608, 7.499099, 11.822282], [6.268675, 5.844717, 11.822282], [2.981285, 1.493379, 11.822282], [4.369047, 5.599847, 9.88173], [6.526807, 3.953578, 9.88173], [3.247905, -0.411023, 9.88173], [8.173077, 6.111337, 9.88173], [4.880537, 1.795818, 9.88173], [6.268675, 5.844717, 7.941179], [8.417947, 4.211709, 7.941179], [5.167641, -0.123918, 7.978529], [7.353997, -1.741215, 7.941179], [4.066608, 7.499099, 7.941179], [8.166691, 6.14244, 6.117239], [4.886923, 1.764716, 6.117239], [4.337945, 5.593462, 6.117239], [6.526807, 3.953578, 5.800007], [3.279008, -0.404637, 6.117239]]}, "relaxed_by_dft_angstrom": {"symbols": ["Ir", "Ir", "Ir", "Ir", "Ir", "Ir", "Ir", "Ir", "Ir", "Ir", "Ir", "Ir", "Ir", "Ir", "Ir", "Ir", "Ir", "Ir", "Ir", "Ir", "Ir", "Ir", "Ir", "Ir", "Ir", "Ir", "Ir", "Ir", "Ir", "Ir", "Ir", "Ir", "Ir", "Ir", "Ir", "Ir", "Ir", "Ir", "Ir", "Ir", "Ir", "Ir", "Ir", "Ir", "Ir", "Ir", "Ir", "Ir", "Ir", "Ir", "Ir", "Ir", "Ir", "Ir", "Ir", "Ir", "Ir", "Ir", "Ir", "Ir", "Ir", "Ir", "Ir", "Ir", "Ir", "Ir", "Ir", "Ir", "Ir", "Ir", "Ir", "Ir", "Ir", "Ir", "Ir", "Ir", "Ir", "Ir", "Ir", "Ir", "Ir", "Ir", "Ir", "Ir", "Ir", "Ir", "Ir", "Ir", "Ir", "Ir", "Ir", "Ir", "Ir", "Ir", "Ir", "Ir", "Ir", "Ir", "Ir", "Ir"], "cell": [[8.154992, -2.718331, 0.0], [2.718331, 8.154992, 0.0], [0.0, 0.0, 19.742347]], "positions": [[7.865153, 2.603709, 15.983726], [2.440014, 2.573593, 15.983726], [2.449311, 5.312743, 15.682297], [10.6136, 5.333562, 15.983726], [7.906791, -0.133215, 15.983726], [9.245065, 3.939714, 17.816156], [3.808549, 3.967441, 17.816156], [6.512943, 1.235319, 17.816156], [1.090145, 1.235247, 17.852716], [9.259001, 1.235174, 17.816156], [10.582597, 5.306765, 0.010557], [7.879994, -0.102212, 0.010557], [7.89195, 2.572706, 0.010557], [2.471017, 2.60039, 0.010557], [2.449311, 5.312743, 0.010557], [1.090145, 1.235247, 1.910745], [9.259001, 1.235174, 1.947305], [9.245065, 3.939714, 1.947305], [3.808549, 3.967441, 1.947305], [6.512943, 1.235319, 1.947305], [2.440014, 2.573593, 3.779735], [2.449311, 5.312743, 4.081163], [5.176938, 2.615231, 3.779735], [7.906791, -0.133215, 3.779735], [7.865153, 2.603709, 3.779735], [8.723705, 2.317525, 13.650908], [2.726198, 3.432145, 13.650908], [10.327416, 4.47501, 13.650908], [7.04824, 0.152968, 13.650908], [1.090145, 1.235247, 13.952337], [2.449311, 5.312743, 11.781919], [4.632236, 3.692879, 11.818478], [6.787506, 2.059006, 11.818478], [8.984439, 0.411487, 11.818478], [8.421378, 4.214276, 11.818478], [7.088279, 0.161693, 9.88173], [1.090145, 1.235247, 9.88173], [8.683665, 2.308801, 9.88173], [2.734922, 3.392105, 9.88173], [10.318692, 4.51505, 9.88173], [8.984439, 0.411487, 7.944983], [2.984717, 1.495946, 7.944983], [2.449311, 5.312743, 7.981542], [4.632236, 3.692879, 7.944983], [6.787506, 2.059006, 7.944983], [2.726198, 3.432145, 6.112553], [10.327416, 4.47501, 6.112553], [7.04824, 0.152968, 6.112553], [1.090145, 1.235247, 5.811124], [8.723705, 2.317525, 6.112553], [2.428492, -0.114621, 15.983726], [7.876675, 5.291924, 15.983726], [5.167641, -0.123918, 15.682297], [5.176938, 2.615231, 15.983726], [5.188461, 5.303446, 15.983726], [3.808404, 1.221383, 17.816156], [6.526879, -1.46922, 17.816156], [3.794613, 6.671981, 17.816156], [6.526807, 3.953578, 17.852716], [6.540671, 6.671836, 17.816156], [5.145935, 2.588434, 0.010557], [5.161664, 5.334449, 0.010557], [2.455289, -0.145625, 0.010557], [7.907679, 5.318721, 0.010557], [5.167641, -0.123918, 0.010557], [6.526807, 3.953578, 1.910745], [6.540671, 6.671836, 1.947305], [3.808404, 1.221383, 1.947305], [6.526879, -1.46922, 1.947305], [3.794613, 6.671981, 1.947305], [7.876675, 5.291924, 3.779735], [5.167641, -0.123918, 4.081163], [10.6136, 5.333562, 3.779735], [5.188461, 5.303446, 3.779735], [2.428492, -0.114621, 3.779735], [3.287043, -0.400805, 13.650908], [8.162859, 6.150475, 13.650908], [4.890755, 1.75668, 13.650908], [4.329909, 5.58963, 13.650908], [6.526807, 3.953578, 13.952337], [5.167641, -0.123918, 11.781919], [7.350566, -1.743783, 11.818478], [4.069175, 7.495668, 11.818478], [6.266108, 5.848149, 11.818478], [2.984717, 1.495946, 11.818478], [4.369949, 5.598354, 9.88173], [6.526807, 3.953578, 9.88173], [3.247004, -0.40953, 9.88173], [8.171584, 6.110436, 9.88173], [4.88203, 1.796719, 9.88173], [6.266108, 5.848149, 7.944983], [8.421378, 4.214276, 7.944983], [5.167641, -0.123918, 7.981542], [7.350566, -1.743783, 7.944983], [4.069175, 7.495668, 7.944983], [8.162859, 6.150475, 6.112553], [4.890755, 1.75668, 6.112553], [4.329909, 5.58963, 6.112553], [6.526807, 3.953578, 5.811124], [3.287043, -0.400805, 6.112553]]}}, {"cell": "Σ5(100) twist boundary with one C", "site": "interstitial, 4 neighbours at 1.92 Å and the next at 3.20", "energy_from_the_grain_eV": -1.217, "k_mesh": [4, 4, 2], "energy_eV": -1195109.641418484, "stress_GPa": [[-1.1139, 0.2713, 0.0], [0.2713, -0.3903, -0.0], [0.0, -0.0, -2.0513]], "total_site_moment_bohr_magnetons": 0.0, "start_made_by": "relaxation in the learned potential PET-OMat", "start_angstrom": {"symbols": ["Ir", "Ir", "Ir", "Ir", "Ir", "Ir", "Ir", "Ir", "Ir", "Ir", "Ir", "Ir", "Ir", "Ir", "Ir", "Ir", "Ir", "Ir", "Ir", "Ir", "Ir", "Ir", "Ir", "Ir", "Ir", "Ir", "Ir", "Ir", "Ir", "Ir", "Ir", "Ir", "Ir", "Ir", "Ir", "Ir", "Ir", "Ir", "Ir", "Ir", "Ir", "Ir", "Ir", "Ir", "Ir", "Ir", "Ir", "Ir", "Ir", "Ir", "Ir", "Ir", "Ir", "Ir", "Ir", "Ir", "Ir", "Ir", "Ir", "Ir", "Ir", "Ir", "Ir", "Ir", "Ir", "Ir", "Ir", "Ir", "Ir", "Ir", "Ir", "Ir", "Ir", "Ir", "Ir", "Ir", "Ir", "Ir", "Ir", "Ir", "Ir", "Ir", "Ir", "Ir", "Ir", "Ir", "Ir", "Ir", "Ir", "Ir", "Ir", "Ir", "Ir", "Ir", "Ir", "Ir", "Ir", "Ir", "Ir", "Ir", "C"], "cell": [[8.154992, -2.718331, 0.0], [2.718331, 8.154992, 0.0], [0.0, 0.0, 19.742347]], "positions": [[7.858398, 2.594366, 15.995383], [2.448307, 2.582326, 15.998196], [2.453483, 5.278127, 15.707002], [10.756959, 5.373444, 16.019396], [7.916602, -0.118168, 15.995383], [9.251174, 3.93282, 17.843892], [3.805156, 3.968519, 17.839904], [6.510136, 1.234534, 17.830314], [1.107253, 1.25081, 17.891895], [9.264865, 1.241663, 17.830314], [10.580788, 5.310628, 0.021644], [7.881594, -0.100121, 0.019916], [7.893406, 2.576318, 0.019916], [2.477481, 2.609815, 0.038871], [2.453236, 5.317378, 0.02435], [1.0889, 1.238299, 1.925128], [9.256818, 1.235507, 1.957837], [9.2477, 3.940874, 1.95958], [3.806902, 3.973322, 1.966104], [6.518183, 1.240689, 1.957837], [2.438961, 2.574787, 3.789643], [2.45136, 5.316481, 4.083986], [5.181048, 2.61974, 3.789643], [7.906849, -0.129633, 3.786862], [7.868152, 2.60583, 3.786862], [8.724542, 2.305651, 13.647984], [2.72961, 3.426233, 13.645171], [10.420191, 4.363139, 13.623971], [7.05046, 0.170545, 13.647984], [1.11627, 1.266487, 13.936364], [2.455676, 5.296078, 11.751473], [4.636637, 3.691359, 11.803462], [6.787748, 2.067369, 11.813052], [8.987254, 0.408828, 11.813052], [8.413394, 4.21208, 11.799474], [7.089293, 0.16398, 9.881103], [1.092521, 1.235234, 9.87667], [8.685707, 2.312219, 9.881103], [2.736454, 3.386737, 9.862149], [10.316944, 4.519095, 9.879375], [8.984509, 0.41858, 7.943184], [2.981888, 1.49828, 7.934917], [2.4485, 5.317099, 7.975892], [4.638122, 3.696249, 7.934917], [6.790493, 2.057616, 7.943184], [2.726656, 3.437872, 6.111378], [10.325637, 4.477656, 6.113389], [7.051384, 0.155522, 6.114158], [1.091559, 1.237077, 5.817034], [8.723618, 2.320674, 6.114158], [2.45707, -0.108318, 16.003613], [7.736372, 5.257746, 16.019396], [5.166526, -0.083598, 15.707002], [5.171702, 2.612201, 15.998196], [5.162939, 5.302847, 16.003613], [3.814853, 1.226009, 17.839904], [6.523827, -1.456623, 17.843892], [3.813451, 6.664714, 17.862312], [6.512755, 3.943718, 17.891895], [6.524888, 6.684806, 17.862312], [5.142528, 2.584713, 0.038871], [5.172327, 5.33003, 0.044406], [2.447682, -0.135503, 0.044406], [7.912544, 5.320561, 0.021644], [5.166773, -0.12285, 0.02435], [6.531109, 3.956229, 1.925128], [6.54529, 6.676421, 1.964784], [3.813108, 1.221206, 1.966104], [6.5273, -1.464677, 1.95958], [3.793049, 6.673099, 1.964784], [7.880725, 5.292627, 3.787632], [5.168648, -0.121953, 4.083986], [10.612606, 5.338562, 3.787632], [5.193367, 5.306337, 3.788906], [2.426643, -0.111808, 3.788906], [3.269002, -0.378962, 13.639754], [8.07314, 6.268049, 13.623971], [4.8904, 1.768295, 13.645171], [4.351007, 5.573492, 13.639754], [6.503739, 3.928041, 13.936364], [5.164332, -0.10155, 11.751473], [7.361606, -1.735883, 11.799474], [4.090622, 7.496228, 11.781054], [6.247717, 5.853292, 11.781054], [2.983373, 1.50317, 11.803462], [4.359807, 5.600871, 9.856614], [6.527488, 3.959294, 9.87667], [3.260203, -0.406343, 9.856614], [8.176389, 6.112095, 9.879375], [4.883554, 1.80779, 9.862149], [6.26907, 5.847759, 7.936237], [8.421006, 4.216438, 7.941441], [5.171509, -0.122571, 7.975892], [7.353995, -1.740242, 7.941441], [4.069269, 7.501761, 7.936237], [8.167694, 6.153532, 6.113389], [4.893354, 1.756656, 6.111378], [4.328758, 5.59454, 6.112115], [6.52845, 3.957451, 5.817034], [3.291251, -0.400011, 6.112115], [9.246666, 5.315595, 14.821683]]}, "relaxed_by_dft_angstrom": {"symbols": ["Ir", "Ir", "Ir", "Ir", "Ir", "Ir", "Ir", "Ir", "Ir", "Ir", "Ir", "Ir", "Ir", "Ir", "Ir", "Ir", "Ir", "Ir", "Ir", "Ir", "Ir", "Ir", "Ir", "Ir", "Ir", "Ir", "Ir", "Ir", "Ir", "Ir", "Ir", "Ir", "Ir", "Ir", "Ir", "Ir", "Ir", "Ir", "Ir", "Ir", "Ir", "Ir", "Ir", "Ir", "Ir", "Ir", "Ir", "Ir", "Ir", "Ir", "Ir", "Ir", "Ir", "Ir", "Ir", "Ir", "Ir", "Ir", "Ir", "Ir", "Ir", "Ir", "Ir", "Ir", "Ir", "Ir", "Ir", "Ir", "Ir", "Ir", "Ir", "Ir", "Ir", "Ir", "Ir", "Ir", "Ir", "Ir", "Ir", "Ir", "Ir", "Ir", "Ir", "Ir", "Ir", "Ir", "Ir", "Ir", "Ir", "Ir", "Ir", "Ir", "Ir", "Ir", "Ir", "Ir", "Ir", "Ir", "Ir", "Ir", "C"], "cell": [[8.154992, -2.718331, 0.0], [2.718331, 8.154992, 0.0], [0.0, 0.0, 19.742347]], "positions": [[7.855333, 2.59616, 15.99337], [2.447595, 2.578732, 15.996431], [2.450645, 5.27462, 15.709618], [10.751483, 5.379301, 16.020242], [7.919668, -0.119963, 15.99337], [9.250338, 3.930678, 17.842872], [3.80691, 3.969636, 17.839506], [6.507249, 1.236967, 17.827787], [1.11376, 1.246127, 17.893139], [9.267752, 1.23923, 17.827787], [10.582116, 5.309605, 0.018016], [7.881171, -0.100392, 0.017474], [7.89383, 2.576589, 0.017474], [2.478449, 2.611775, 0.041532], [2.454256, 5.316891, 0.023551], [1.085836, 1.237609, 1.924164], [9.256944, 1.236219, 1.955342], [9.24834, 3.941193, 1.959174], [3.806841, 3.974512, 1.968322], [6.518057, 1.239978, 1.955342], [2.438248, 2.576338, 3.789507], [2.45088, 5.315987, 4.086958], [5.181761, 2.61819, 3.789507], [7.902824, -0.127219, 3.784598], [7.872176, 2.603416, 3.784598], [8.728071, 2.305247, 13.649997], [2.731196, 3.429535, 13.646936], [10.412295, 4.361739, 13.623125], [7.04693, 0.17095, 13.649997], [1.116104, 1.270995, 13.933749], [2.463691, 5.295921, 11.750228], [4.635903, 3.693305, 11.803861], [6.783978, 2.067155, 11.81558], [8.991023, 0.409042, 11.81558], [8.412778, 4.209865, 11.800495], [7.08947, 0.163508, 9.883546], [1.09363, 1.235012, 9.877469], [8.685531, 2.312689, 9.883546], [2.736054, 3.384588, 9.859488], [10.318619, 4.519116, 9.883004], [8.984183, 0.417936, 7.945678], [2.981124, 1.497364, 7.932698], [2.446463, 5.319489, 7.976856], [4.638885, 3.697164, 7.932698], [6.790818, 2.058262, 7.945678], [2.725155, 3.437059, 6.111513], [10.325236, 4.479577, 6.114253], [7.056051, 0.155039, 6.116422], [1.091471, 1.23776, 5.814062], [8.71895, 2.321158, 6.116422], [2.456673, -0.111291, 16.001178], [7.741849, 5.251888, 16.020242], [5.169363, -0.080092, 15.709618], [5.172414, 2.615796, 15.996431], [5.163336, 5.305819, 16.001178], [3.813099, 1.224892, 17.839506], [6.524663, -1.454481, 17.842872], [3.813351, 6.663746, 17.860211], [6.506249, 3.948401, 17.893139], [6.524989, 6.685774, 17.860211], [5.14156, 2.582753, 0.041532], [5.170959, 5.326707, 0.046863], [2.44905, -0.132179, 0.046863], [7.911216, 5.321584, 0.018016], [5.165753, -0.122363, 0.023551], [6.534172, 3.956919, 1.924164], [6.544306, 6.676474, 1.963877], [3.813168, 1.220016, 1.968322], [6.526661, -1.464996, 1.959174], [3.794034, 6.673046, 1.963877], [7.882199, 5.293923, 3.786767], [5.169129, -0.121459, 4.086958], [10.611133, 5.337266, 3.786767], [5.194659, 5.305547, 3.789969], [2.42535, -0.111019, 3.789969], [3.267537, -0.381579, 13.642189], [8.081036, 6.26945, 13.623125], [4.888813, 1.764993, 13.646936], [4.352472, 5.576107, 13.642189], [6.503905, 3.923533, 13.933749], [5.156318, -0.101393, 11.750228], [7.362222, -1.733668, 11.800495], [4.091123, 7.497063, 11.783156], [6.247217, 5.852457, 11.783156], [2.984106, 1.501223, 11.803861], [4.358907, 5.597391, 9.854157], [6.526379, 3.959516, 9.877469], [3.261102, -0.402863, 9.854157], [8.174713, 6.112073, 9.883004], [4.883955, 1.80994, 9.859488], [6.26825, 5.848307, 7.937143], [8.420685, 4.217077, 7.941846], [5.173546, -0.124961, 7.976856], [7.354315, -1.74088, 7.941846], [4.07009, 7.501213, 7.937143], [8.168095, 6.151612, 6.114253], [4.894854, 1.757469, 6.111513], [4.327251, 5.594683, 6.111051], [6.528538, 3.956768, 5.814062], [3.292758, -0.400155, 6.111051], [9.246666, 5.315595, 14.821684]]}}, {"cell": "Σ5(100) twist boundary with one C", "site": "interstitial, with like sites only 2.67 Å apart, 5 neighbours at 2.00–2.10 Å and the next at 2.51", "energy_from_the_grain_eV": -1.031, "k_mesh": [4, 4, 2], "energy_eV": -1195109.4513395098, "stress_GPa": [[-0.0321, 0.011, -0.1569], [0.011, 0.1445, -0.2923], [-0.1569, -0.2923, -2.1587]], "total_site_moment_bohr_magnetons": 0.0, "start_made_by": "relaxation in the learned potential PET-OMat", "start_angstrom": {"symbols": ["Ir", "Ir", "Ir", "Ir", "Ir", "Ir", "Ir", "Ir", "Ir", "Ir", "Ir", "Ir", "Ir", "Ir", "Ir", "Ir", "Ir", "Ir", "Ir", "Ir", "Ir", "Ir", "Ir", "Ir", "Ir", "Ir", "Ir", "Ir", "Ir", "Ir", "Ir", "Ir", "Ir", "Ir", "Ir", "Ir", "Ir", "Ir", "Ir", "Ir", "Ir", "Ir", "Ir", "Ir", "Ir", "Ir", "Ir", "Ir", "Ir", "Ir", "Ir", "Ir", "Ir", "Ir", "Ir", "Ir", "Ir", "Ir", "Ir", "Ir", "Ir", "Ir", "Ir", "Ir", "Ir", "Ir", "Ir", "Ir", "Ir", "Ir", "Ir", "Ir", "Ir", "Ir", "Ir", "Ir", "Ir", "Ir", "Ir", "Ir", "Ir", "Ir", "Ir", "Ir", "Ir", "Ir", "Ir", "Ir", "Ir", "Ir", "Ir", "Ir", "Ir", "Ir", "Ir", "Ir", "Ir", "Ir", "Ir", "Ir", "C"], "cell": [[8.154992, -2.718331, 0.0], [2.718331, 8.154992, 0.0], [0.0, 0.0, 19.742347]], "positions": [[7.868061, 2.603107, 15.985337], [2.441806, 2.574119, 15.981518], [2.453478, 5.317247, 15.683758], [10.617614, 5.337833, 15.98269], [7.911714, -0.131676, 15.982873], [9.249808, 3.938328, 17.808105], [3.810923, 3.964852, 17.812129], [6.517155, 1.237281, 17.810662], [1.096549, 1.235722, 17.847086], [9.264332, 1.23573, 17.807599], [10.592493, 5.300528, 0.000514], [7.886355, -0.09742, 0.003108], [7.899844, 2.574389, 0.001704], [2.471764, 2.603566, 0.006846], [2.460233, 5.315882, 0.001008], [1.10233, 1.233445, 1.890407], [9.265315, 1.235817, 1.931455], [9.257727, 3.922483, 1.919782], [3.809853, 3.968118, 1.945517], [6.519172, 1.253331, 1.918627], [2.436183, 2.583016, 3.778953], [2.462252, 5.331438, 4.085699], [5.181497, 2.626059, 3.77878], [7.91573, -0.111198, 3.7924], [7.877192, 2.593735, 3.772984], [8.72505, 2.318768, 13.656921], [2.728811, 3.43641, 13.658924], [10.325898, 4.476551, 13.657305], [7.049273, 0.155538, 13.657932], [1.091782, 1.236954, 13.951815], [2.451926, 5.31618, 11.792286], [4.6351, 3.693976, 11.834532], [6.789738, 2.062495, 11.831942], [8.987378, 0.413875, 11.83117], [8.419035, 4.216825, 11.831892], [7.091517, 0.167654, 9.896697], [1.097205, 1.239277, 9.902267], [8.684475, 2.316774, 9.896417], [2.736241, 3.394537, 9.897126], [10.317946, 4.518402, 9.897652], [8.995572, 0.421551, 7.970878], [2.986359, 1.502355, 7.962979], [2.453734, 5.309004, 8.00139], [4.632752, 3.698258, 7.95847], [6.787282, 2.0773, 7.966474], [2.729117, 3.44149, 6.120055], [10.347346, 4.456636, 6.156441], [7.073393, 0.185018, 6.172227], [1.140228, 1.239598, 5.847225], [8.720538, 2.320023, 6.125498], [2.430752, -0.115122, 15.984461], [7.881443, 5.28948, 15.98276], [5.169007, -0.125444, 15.68697], [5.179249, 2.6145, 15.982126], [5.196535, 5.301337, 15.981208], [3.813005, 1.220938, 17.808648], [6.531624, -1.467557, 17.810036], [3.796544, 6.669432, 17.809272], [6.528283, 3.954188, 17.847878], [6.543014, 6.672507, 17.808474], [5.143584, 2.583865, 0.003608], [5.170421, 5.324566, -0.007008], [2.456653, -0.14482, 0.00652], [7.911067, 5.313469, -0.000377], [5.164981, -0.1216, 0.000235], [6.526168, 3.952127, 1.893779], [6.522965, 6.671918, 1.916027], [3.808381, 1.223576, 1.941463], [6.537185, -1.477099, 1.850991], [3.804306, 6.661634, 1.933222], [7.841312, 5.263868, 3.770004], [5.092497, -0.043021, 4.066309], [10.621776, 5.331813, 3.808991], [5.195975, 5.304558, 3.778593], [2.417811, -0.115952, 3.779963], [3.289872, -0.398637, 13.657638], [8.165381, 6.154903, 13.65767], [4.893483, 1.756945, 13.65845], [4.33006, 5.594266, 13.659207], [6.529894, 3.955534, 13.954421], [5.169428, -0.119047, 11.792874], [7.350855, -1.739914, 11.829267], [4.069978, 7.502056, 11.834062], [6.266869, 5.851908, 11.830919], [2.986438, 1.498682, 11.83297], [4.359035, 5.598586, 9.913077], [6.525973, 3.959092, 9.899532], [3.250196, -0.408007, 9.897494], [8.173008, 6.114862, 9.897772], [4.885038, 1.801046, 9.894766], [6.241273, 5.849003, 7.978304], [8.414008, 4.222148, 7.967451], [5.163196, -0.123202, 8.008707], [7.374327, -1.743978, 7.991409], [4.078468, 7.492275, 7.97307], [8.195109, 6.15135, 6.152106], [4.890812, 1.772628, 6.13059], [4.333786, 5.593765, 6.121435], [6.526347, 3.968335, 5.828135], [3.273638, -0.395634, 6.140004], [6.503204, -1.468901, 4.50264]]}, "relaxed_by_dft_angstrom": {"symbols": ["Ir", "Ir", "Ir", "Ir", "Ir", "Ir", "Ir", "Ir", "Ir", "Ir", "Ir", "Ir", "Ir", "Ir", "Ir", "Ir", "Ir", "Ir", "Ir", "Ir", "Ir", "Ir", "Ir", "Ir", "Ir", "Ir", "Ir", "Ir", "Ir", "Ir", "Ir", "Ir", "Ir", "Ir", "Ir", "Ir", "Ir", "Ir", "Ir", "Ir", "Ir", "Ir", "Ir", "Ir", "Ir", "Ir", "Ir", "Ir", "Ir", "Ir", "Ir", "Ir", "Ir", "Ir", "Ir", "Ir", "Ir", "Ir", "Ir", "Ir", "Ir", "Ir", "Ir", "Ir", "Ir", "Ir", "Ir", "Ir", "Ir", "Ir", "Ir", "Ir", "Ir", "Ir", "Ir", "Ir", "Ir", "Ir", "Ir", "Ir", "Ir", "Ir", "Ir", "Ir", "Ir", "Ir", "Ir", "Ir", "Ir", "Ir", "Ir", "Ir", "Ir", "Ir", "Ir", "Ir", "Ir", "Ir", "Ir", "Ir", "C"], "cell": [[8.154992, -2.718331, 0.0], [2.718331, 8.154992, 0.0], [0.0, 0.0, 19.742347]], "positions": [[7.866292, 2.597827, 15.984952], [2.437019, 2.573804, 15.980701], [2.452056, 5.317265, 15.684714], [10.612772, 5.335763, 15.98398], [7.905781, -0.133288, 15.984739], [9.24501, 3.931802, 17.804689], [3.805113, 3.962955, 17.811006], [6.510825, 1.234465, 17.810295], [1.091961, 1.231602, 17.847041], [9.261095, 1.230665, 17.809273], [10.587942, 5.295414, -0.003307], [7.879556, -0.102553, 0.000975], [7.896355, 2.570159, 0.004409], [2.465715, 2.597636, 0.009093], [2.455004, 5.307805, 0.00183], [1.098596, 1.227214, 1.889706], [9.255968, 1.223849, 1.938103], [9.246991, 3.917293, 1.912973], [3.800548, 3.963195, 1.943321], [6.516435, 1.245075, 1.918209], [2.42917, 2.577706, 3.783078], [2.450285, 5.325765, 4.100845], [5.178336, 2.624037, 3.775737], [7.902288, -0.125187, 3.799605], [7.870637, 2.590295, 3.773674], [8.727262, 2.322688, 13.655641], [2.732813, 3.438627, 13.660625], [10.330827, 4.480299, 13.657611], [7.056968, 0.160043, 13.657148], [1.094319, 1.238199, 13.9556], [2.45667, 5.321521, 11.792557], [4.642184, 3.698392, 11.838464], [6.793591, 2.068235, 11.830557], [8.992705, 0.417586, 11.831068], [8.423625, 4.221408, 11.832294], [7.097539, 0.173087, 9.898507], [1.105088, 1.244757, 9.903066], [8.690942, 2.323063, 9.893605], [2.742705, 3.399335, 9.898932], [10.323997, 4.52337, 9.90175], [9.003988, 0.429463, 7.974134], [2.993081, 1.507734, 7.966531], [2.467788, 5.316717, 8.002647], [4.643575, 3.703016, 7.957978], [6.795051, 2.086144, 7.967395], [2.735673, 3.445444, 6.119583], [10.359757, 4.468397, 6.162714], [7.091734, 0.20846, 6.183551], [1.144486, 1.243468, 5.842495], [8.733841, 2.336219, 6.125701], [2.426911, -0.117263, 15.98239], [7.877212, 5.285348, 15.981088], [5.167271, -0.126882, 15.687047], [5.173623, 2.609657, 15.982697], [5.192957, 5.295517, 15.981446], [3.806649, 1.217525, 17.808528], [6.526213, -1.469218, 17.807333], [3.791745, 6.665305, 17.809669], [6.525452, 3.949075, 17.848215], [6.53846, 6.668891, 17.805494], [5.135198, 2.575783, 0.00213], [5.164192, 5.319466, -0.007753], [2.45217, -0.14713, 0.002801], [7.903708, 5.308752, -0.006323], [5.159099, -0.126371, 0.000384], [6.516563, 3.95075, 1.889326], [6.515054, 6.664329, 1.911907], [3.808237, 1.214423, 1.948585], [6.529278, -1.48434, 1.840073], [3.790912, 6.660463, 1.929589], [7.820343, 5.253359, 3.770846], [5.090128, -0.048494, 4.102245], [10.6144, 5.312552, 3.799569], [5.179189, 5.303298, 3.771554], [2.411217, -0.12595, 3.780293], [3.294908, -0.394638, 13.659375], [8.171482, 6.158159, 13.660976], [4.898407, 1.760652, 13.657941], [4.334718, 5.59773, 13.660855], [6.535084, 3.955521, 13.953255], [5.177874, -0.115634, 11.793869], [7.357203, -1.735493, 11.830669], [4.073937, 7.508072, 11.836174], [6.27127, 5.856506, 11.834031], [2.993049, 1.501494, 11.833578], [4.364151, 5.604201, 9.917969], [6.531815, 3.965956, 9.898495], [3.258232, -0.403129, 9.901274], [8.175714, 6.120524, 9.896872], [4.890918, 1.806354, 9.895522], [6.24877, 5.853175, 7.981573], [8.424192, 4.2337, 7.969036], [5.171891, -0.117694, 8.007184], [7.380408, -1.735131, 7.989742], [4.087281, 7.497356, 7.974734], [8.2203, 6.170023, 6.143546], [4.895458, 1.779051, 6.132142], [4.347398, 5.600696, 6.12241], [6.527095, 3.965253, 5.818898], [3.278231, -0.387914, 6.141308], [6.463363, -1.50546, 4.453818]]}}, {"cell": "Σ5(100) twist boundary with one C", "site": "interstitial, 6 neighbours at 2.02–2.12 Å and the next at 3.42", "energy_from_the_grain_eV": -0.512, "k_mesh": [4, 4, 2], "energy_eV": -1195108.9264132136, "stress_GPa": [[-0.6747, 0.0, -0.0], [0.0, -0.6747, -0.0], [-0.0, -0.0, -2.3277]], "total_site_moment_bohr_magnetons": 0.0, "start_made_by": "relaxation in the learned potential PET-OMat", "start_angstrom": {"symbols": ["Ir", "Ir", "Ir", "Ir", "Ir", "Ir", "Ir", "Ir", "Ir", "Ir", "Ir", "Ir", "Ir", "Ir", "Ir", "Ir", "Ir", "Ir", "Ir", "Ir", "Ir", "Ir", "Ir", "Ir", "Ir", "Ir", "Ir", "Ir", "Ir", "Ir", "Ir", "Ir", "Ir", "Ir", "Ir", "Ir", "Ir", "Ir", "Ir", "Ir", "Ir", "Ir", "Ir", "Ir", "Ir", "Ir", "Ir", "Ir", "Ir", "Ir", "Ir", "Ir", "Ir", "Ir", "Ir", "Ir", "Ir", "Ir", "Ir", "Ir", "Ir", "Ir", "Ir", "Ir", "Ir", "Ir", "Ir", "Ir", "Ir", "Ir", "Ir", "Ir", "Ir", "Ir", "Ir", "Ir", "Ir", "Ir", "Ir", "Ir", "Ir", "Ir", "Ir", "Ir", "Ir", "Ir", "Ir", "Ir", "Ir", "Ir", "Ir", "Ir", "Ir", "Ir", "Ir", "Ir", "Ir", "Ir", "Ir", "Ir", "C"], "cell": [[8.154992, -2.718331, 0.0], [2.718331, 8.154992, 0.0], [0.0, 0.0, 19.742347]], "positions": [[7.863096, 2.603538, 15.978091], [2.43967, 2.574939, 15.978893], [2.450839, 5.315595, 15.683148], [10.617, 5.33792, 15.978893], [7.909826, -0.132236, 15.978893], [9.248929, 3.942662, 17.80322], [3.807742, 3.970196, 17.80322], [6.514568, 1.235836, 17.80322], [1.091674, 1.238099, 17.840751], [9.261754, 1.239066, 17.804776], [10.582309, 5.310358, 0.00328], [7.882264, -0.097544, 0.00328], [7.892367, 2.577814, -0.007204], [2.474362, 2.602501, 0.00328], [2.450839, 5.315595, -0.006331], [1.091674, 1.238099, 1.832175], [9.26435, 1.272148, 1.913064], [9.234736, 3.948217, 1.915884], [3.821935, 3.964642, 1.915884], [6.520122, 1.250029, 1.915884], [2.512197, 2.647003, 3.78632], [2.450839, 5.315595, 4.108208], [5.192145, 2.613677, 3.770286], [7.837761, -0.059708, 3.78632], [7.871087, 2.62024, 3.770286], [8.728328, 2.319399, 13.655466], [2.728865, 3.435726, 13.655003], [10.327805, 4.477133, 13.655003], [7.04904, 0.156958, 13.655003], [1.091674, 1.238099, 13.948164], [2.450839, 5.315595, 11.789443], [4.635304, 3.690896, 11.83239], [6.79387, 2.063398, 11.83239], [8.988191, 0.414162, 11.828429], [8.421366, 4.221963, 11.83239], [7.091184, 0.166569, 9.89812], [1.091674, 1.238099, 9.901761], [8.684305, 2.314735, 9.898484], [2.738474, 3.39358, 9.89812], [10.318196, 4.519279, 9.89812], [8.983478, 0.426553, 7.968902], [2.998459, 1.501288, 7.968902], [2.450839, 5.315595, 8.007635], [4.640365, 3.696038, 7.965994], [6.788728, 2.068459, 7.965994], [2.745567, 3.461639, 6.142989], [10.311103, 4.451219, 6.142989], [7.023126, 0.17366, 6.142989], [1.091674, 1.238099, 6.056625], [8.712443, 2.317854, 6.121985], [2.428514, -0.109896, 15.978893], [7.881225, 5.291191, 15.978091], [5.16917, -0.121067, 15.683148], [5.175444, 2.621667, 15.978091], [5.193574, 5.309321, 15.978091], [3.810973, 1.22301, 17.804776], [6.527366, -1.465144, 17.804776], [3.794916, 6.673792, 17.804776], [6.528335, 3.956429, 17.842523], [6.542102, 6.677023, 17.80322], [5.14972, 2.592398, -0.007204], [5.164304, 5.335044, -0.007204], [2.456075, -0.14459, 0.00328], [7.90695, 5.320461, -0.007204], [5.16917, -0.121067, -0.006331], [6.528335, 3.956429, 1.896186], [6.536548, 6.66283, 1.915884], [3.844054, 1.220414, 1.913064], [6.494285, -1.462547, 1.913064], [3.79232, 6.64071, 1.913064], [7.864524, 5.299181, 3.770286], [5.16917, -0.121067, 4.108208], [10.544473, 5.265856, 3.78632], [5.185583, 5.292619, 3.770286], [2.500579, -0.182424, 3.78632], [3.289301, -0.399091, 13.655003], [8.165364, 6.156421, 13.655466], [4.891306, 1.756437, 13.655466], [4.328343, 5.593459, 13.655466], [6.528335, 3.956429, 13.950263], [5.16917, -0.121067, 11.789443], [7.352272, -1.738707, 11.828429], [4.068479, 7.498697, 11.828429], [6.2628, 5.84946, 11.83239], [2.986068, 1.496574, 11.828429], [4.372366, 5.598124, 9.898484], [6.528335, 3.956429, 9.900112], [3.247155, -0.408702, 9.89812], [8.170031, 6.1124, 9.898484], [4.88664, 1.800459, 9.898484], [6.267943, 5.844399, 7.965994], [8.416305, 4.216821, 7.965994], [5.16917, -0.121067, 8.007635], [7.339881, -1.743421, 7.968902], [4.073193, 7.486306, 7.968902], [8.16691, 6.140537, 6.121985], [4.88976, 1.772321, 6.121985], [4.344227, 5.595005, 6.121985], [6.528335, 3.956429, 5.805264], [3.315214, -0.415793, 6.142989], [1.091674, 1.238099, 3.994128]]}, "relaxed_by_dft_angstrom": {"symbols": ["Ir", "Ir", "Ir", "Ir", "Ir", "Ir", "Ir", "Ir", "Ir", "Ir", "Ir", "Ir", "Ir", "Ir", "Ir", "Ir", "Ir", "Ir", "Ir", "Ir", "Ir", "Ir", "Ir", "Ir", "Ir", "Ir", "Ir", "Ir", "Ir", "Ir", "Ir", "Ir", "Ir", "Ir", "Ir", "Ir", "Ir", "Ir", "Ir", "Ir", "Ir", "Ir", "Ir", "Ir", "Ir", "Ir", "Ir", "Ir", "Ir", "Ir", "Ir", "Ir", "Ir", "Ir", "Ir", "Ir", "Ir", "Ir", "Ir", "Ir", "Ir", "Ir", "Ir", "Ir", "Ir", "Ir", "Ir", "Ir", "Ir", "Ir", "Ir", "Ir", "Ir", "Ir", "Ir", "Ir", "Ir", "Ir", "Ir", "Ir", "Ir", "Ir", "Ir", "Ir", "Ir", "Ir", "Ir", "Ir", "Ir", "Ir", "Ir", "Ir", "Ir", "Ir", "Ir", "Ir", "Ir", "Ir", "Ir", "Ir", "C"], "cell": [[8.154992, -2.718331, 0.0], [2.718331, 8.154992, 0.0], [0.0, 0.0, 19.742347]], "positions": [[7.861509, 2.602488, 15.978601], [2.440068, 2.576923, 15.979272], [2.450839, 5.315595, 15.678285], [10.616603, 5.335936, 15.979272], [7.907841, -0.131838, 15.979272], [9.24947, 3.941867, 17.802481], [3.8072, 3.970992, 17.802481], [6.513773, 1.235294, 17.802481], [1.091674, 1.238099, 17.839954], [9.263954, 1.239817, 17.804328], [10.583972, 5.309587, -0.00152], [7.881493, -0.099207, -0.00152], [7.893679, 2.580847, -0.006221], [2.472699, 2.603272, -0.00152], [2.450839, 5.315595, -0.005219], [1.091674, 1.238099, 1.829484], [9.269895, 1.277993, 1.917151], [9.235511, 3.961294, 1.917191], [3.821159, 3.951565, 1.917191], [6.5332, 1.249253, 1.917191], [2.524796, 2.64936, 3.793511], [2.450839, 5.315595, 4.115723], [5.193668, 2.604962, 3.770667], [7.835405, -0.04711, 3.793511], [7.879802, 2.621762, 3.770667], [8.726893, 2.320116, 13.655482], [2.729521, 3.435707, 13.656678], [10.327149, 4.477152, 13.656678], [7.049058, 0.157615, 13.656678], [1.091674, 1.238099, 13.948756], [2.450839, 5.315595, 11.788137], [4.63446, 3.691072, 11.831827], [6.793693, 2.062554, 11.831827], [8.989023, 0.412599, 11.831385], [8.42221, 4.221787, 11.831827], [7.09165, 0.166838, 9.899847], [1.091674, 1.238099, 9.902336], [8.683615, 2.310459, 9.897165], [2.738744, 3.393115, 9.899847], [10.317927, 4.519744, 9.899847], [8.983618, 0.420422, 7.967164], [2.992328, 1.501146, 7.967164], [2.450839, 5.315595, 8.010773], [4.640302, 3.698851, 7.968058], [6.785914, 2.068396, 7.968058], [2.750087, 3.468027, 6.146388], [10.306583, 4.444832, 6.146388], [7.016738, 0.178181, 6.146388], [1.091674, 1.238099, 6.009223], [8.711441, 2.32015, 6.125067], [2.430498, -0.110295, 15.979272], [7.882276, 5.289603, 15.978601], [5.16917, -0.121067, 15.678285], [5.174394, 2.623255, 15.978601], [5.195161, 5.31037, 15.978601], [3.811723, 1.220811, 17.804328], [6.526616, -1.462944, 17.804328], [3.792716, 6.673041, 17.804328], [6.528335, 3.956429, 17.845229], [6.542898, 6.677564, 17.802481], [5.152753, 2.591086, -0.006221], [5.162992, 5.332011, -0.006221], [2.456847, -0.142926, -0.00152], [7.903917, 5.321773, -0.006221], [5.16917, -0.121067, -0.005219], [6.528335, 3.956429, 1.896907], [6.52347, 6.663605, 1.917191], [3.849899, 1.214869, 1.917151], [6.48844, -1.457003, 1.917151], [3.786775, 6.634865, 1.917151], [7.863003, 5.307896, 3.770667], [5.16917, -0.121067, 4.115723], [10.531874, 5.263499, 3.793511], [5.176868, 5.291097, 3.770667], [2.502935, -0.195024, 3.793511], [3.289282, -0.399748, 13.656678], [8.164649, 6.154987, 13.655482], [4.892021, 1.757871, 13.655482], [4.329777, 5.592743, 13.655482], [6.528335, 3.956429, 13.950015], [5.16917, -0.121067, 11.788137], [7.353834, -1.737875, 11.831385], [4.067647, 7.500259, 11.831385], [6.262978, 5.850305, 11.831827], [2.984505, 1.495742, 11.831385], [4.373055, 5.602399, 9.897165], [6.528335, 3.956429, 9.902444], [3.24669, -0.408971, 9.899847], [8.174305, 6.111709, 9.897165], [4.882365, 1.80115, 9.897165], [6.270757, 5.844463, 7.968058], [8.416368, 4.214008, 7.968058], [5.16917, -0.121067, 8.010773], [7.346012, -1.74328, 7.967164], [4.073052, 7.492437, 7.967164], [8.164615, 6.139536, 6.125067], [4.892056, 1.773323, 6.125067], [4.345229, 5.592709, 6.125067], [6.528335, 3.956429, 5.806821], [3.321602, -0.420314, 6.146388], [1.091674, 1.238099, 3.944991]]}}], "run_times": ["r²SCAN equation of state in the DFT code (1 atoms): 7 s on 16 vCPUs (AMD EPYC).", "vibrations with the learned potential PET-OMat (108 atoms): 88 s on 16 vCPUs (AMD EPYC).", "search for sites, and vibrations, with the learned potential PET-OMat, 4 runs (88 to 108 atoms): 118 to 262 s each on 16 vCPUs (AMD EPYC, Intel Xeon).", "r²SCAN relaxation, 13 runs (88 to 109 atoms): 32 to 422 s each on 16 vCPUs (AMD EPYC, Intel Xeon).", "search for the boundary's structure with the learned potential PET-OMat, 3 runs (88 to 100 atoms): 63 to 69 s each on 16 vCPUs (AMD EPYC)."]}